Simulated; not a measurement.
{"material": "N in Ni at 650 K", "family": "solutes at the grain boundaries of a chip's metals", "design": {"metal": "Ni", "solute": "N", "kelvin": 650}, "subject": "A solute's segregation to high-angle grain boundaries of a metal", "method": "The DFT code: r²SCAN with PAW at 420 eV and Gaussian smearing of 0.2 eV, extrapolated to none, with spin where the host is Ni, and a starting spin on solutes that may keep one. One solute lies in a cube of 108 atoms, or at one of three high-angle boundaries in a periodic bicrystal of 88 to 100. The learned potential PET-OMat (or PET-MAD, for O and F in Ni) picks up to four sites at each, and DFT relaxes them. The boundaries' widths, the harmonic vibrations and the thermal expansion come from such a potential. White and Coghlan's isotherm combines the sites. Each energy is corrected, from DFT's stress, for the strain that the cell would release if the grain could swell or the boundary widen. The boundary's stiffness is the potential's.", "check_against_measurements": {"summary": "Fourteen pairs, eleven in Cu or Ni and one each in Al, Pt and Nb, were compared with tracer diffusion, Auger spectra, microanalysis and boundary energies (among them Divinski and co-workers' on Ag, Bi, Ge and Ni in Cu), whose methods can differ by 0.3 eV, and by 0.9 for Fe in Cu. The change between two solutes, which was tested only in Cu and Ni, was 0.28 eV off, against 0.46 for predicting no change (in Cu alone, 0.27 against 0.34), with 17 of 18 large changes in the right direction, and our values were on average 0.2 eV too strong, and up to 0.5, or 0.7 for Co in Nb, a metal that isn't offered because one of our boundaries in it is unsound. The measured values were about 0.6 of ours, so the error grows with the strength, and none stronger than −1.1 eV was checked outside Fe. In Fe, which isn't offered, ten pairs did worse than predicting no change (0.55 against 0.35). Six more pairs, whose measurements are probably only bounds, came out 0.2 to 0.7 eV stronger than those, and nothing checks a solute in Ag, the deepest site or the added volume. The clean boundaries' energies, which the reports print, failed a check against hot metals (0.92 J/m² in Cu, against 0.63).", "properties": {"free energy of segregation to the boundaries": {"bar": "missed, with an error in a change of 0.28 eV on the fourteen pairs that we picked after seeing the measurements and before calculating, which is just at the bar and beats the 0.46 of predicting no change, and of 0.47 eV, with 12 of 18 large changes in the right direction, under the rules as first written, where predicting no change gives 0.39", "least_change_taken_as_resolved": "0.55 eV"}}, "failed": {"a clean boundary's energy": "an error in a change of 0.60 in the logarithm, against a bar of 0.30 and 0.50 for predicting no change"}}, "limits": "Three ordered boundaries stand for a polycrystal's. The sites fill independently, so solutes neither attract nor repel one another, beyond their own images 7 to 10 Å away. Whether the solute would dissolve or precipitate isn't tested. A site is set aside if the boundary rebuilds around it and stays so without the solute. In the small cell one grain can slide about 1 Å towards a solute. Such sites are kept, and their number is rough. A solute with no preference comes out near −0.05 eV, since the sites that are counted can make several monolayers. A solute with spin starts from one state in each cell, and no lower one is sought. In test cells of non-magnetic metals, of which only Cu's had a grain boundary, other starts lowered none by more than 0.13 eV, except Co in Au (0.7 eV).", "values": [{"property": "volume that one dissolved atom adds", "value": 7.55, "unit": "Å³"}, {"property": "free energy of segregation to the boundaries", "value": -0.719, "unit": "eV"}, {"property": "segregation energy at the deepest site that was calculated", "value": -1.012, "unit": "eV"}], "free_energy_of_segregation_eV_by_kelvin": {"400": -0.736, "500": -0.729, "600": -0.723, "700": -0.716, "800": -0.709, "900": -0.701}, "report": "Ni is fcc here, with a = 3.478 Å and a bulk modulus of 220 GPa, and is ferromagnetic, with 0.80 µB an atom.\nIn the grain, N (interstitial, 6 neighbours at 1.82 Å and the next at 3.07) changes the volume by +7.55 Å³, or +72% of one Ni atom's. The learned potential PET-OMat relaxed that cell, and r²SCAN relaxed it further.\nThe energy to move one N from the grain to each site, without vibrations, so that a negative one attracts it. The learned potential PET-OMat picked and first relaxed these sites, and r²SCAN in the DFT code relaxed them further wherever its forces asked for that. A site's number names a place in that clean boundary, and is the same for every solute in this metal. Its count can take in other sites that are nearly alike.\n  Σ5(210) tilt, clean 1.42 J/m² at 0 K:\n    -1.01 eV, counted as 7.4 sites/nm² (interstitial, 6 neighbours at 1.86–1.89 Å and the next at 3.16)\n    -0.76 eV, counted as 14.8 sites/nm² (interstitial, 5 neighbours at 1.78–1.87 Å and the next at 2.82)\n    -0.55 eV, counted as 14.8 sites/nm² (interstitial, 6 neighbours at 1.80–1.95 Å and the next at 2.98)\n  Σ9(221) tilt, clean 1.30 J/m² at 0 K:\n    -0.66 eV, counted as 11.0 sites/nm² (interstitial, with like sites only 2.46 Å apart, 6 neighbours at 1.90–1.95 Å and the next at 2.68)\n    -0.62 eV, counted as 11.0 sites/nm² (interstitial, with like sites only 2.46 Å apart, 5 neighbours at 1.81–1.86 Å and the next at 2.88)\n    -0.58 eV, counted as 11.0 sites/nm² (interstitial, with like sites only 2.46 Å apart, 5 neighbours at 1.78–1.82 Å and the next at 2.51)\n    -0.16 eV, counted as 11.0 sites/nm² (in place of one Ni, 1.0 Å from site 1, with like sites only 2.46 Å apart, 5 neighbours at 1.86–1.91 Å and the next at 2.73)\n  Σ5(100) twist, clean 1.24 J/m² at 0 K:\n    -0.76 eV, counted as 13.2 sites/nm² (interstitial, with like sites only 2.32 Å apart, 6 neighbours at 1.85–2.00 Å and the next at 2.54)\n    -0.65 eV, counted as 6.6 sites/nm² (interstitial, 6 neighbours at 1.82–1.93 Å and the next at 3.15)\n    -0.17 eV, counted as 6.6 sites/nm² (interstitial, 6 neighbours at 1.82–1.92 Å and the next at 3.03)\nTo the three boundaries together, at 650 K and a quarter of a monolayer, the free energy of segregation is -0.72 eV. It would be -0.77 without the vibrations and thermal expansion, which are the learned potential's, on the structures that it relaxed.", "cells": [{"cell": "clean grain", "dft_version": "0.2.0", "k_mesh": [6, 6, 6], "energy_eV": -631290.782181443, "stress_GPa": [[-0.0694, 0.0, 0.0], [0.0, -0.0694, -0.0], [0.0, -0.0, -0.0694]], "total_site_moment_bohr_magnetons": 86.29, "start_made_by": "the ideal lattice", "start_angstrom": {"symbols": ["Ni", "Ni", "Ni", "Ni", "Ni", "Ni", "Ni", "Ni", "Ni", "Ni", "Ni", "Ni", "Ni", "Ni", "Ni", "Ni", "Ni", "Ni", "Ni", "Ni", "Ni", "Ni", "Ni", "Ni", "Ni", "Ni", "Ni", "Ni", "Ni", "Ni", "Ni", "Ni", "Ni", "Ni", "Ni", "Ni", "Ni", "Ni", "Ni", "Ni", "Ni", "Ni", "Ni", "Ni", "Ni", "Ni", "Ni", "Ni", "Ni", "Ni", "Ni", "Ni", "Ni", "Ni", "Ni", "Ni", "Ni", "Ni", "Ni", "Ni", "Ni", "Ni", "Ni", "Ni", "Ni", "Ni", "Ni", "Ni", "Ni", "Ni", "Ni", "Ni", "Ni", "Ni", "Ni", "Ni", "Ni", "Ni", "Ni", "Ni", "Ni", "Ni", "Ni", "Ni", "Ni", "Ni", "Ni", "Ni", "Ni", "Ni", "Ni", "Ni", "Ni", "Ni", "Ni", "Ni", "Ni", "Ni", "Ni", "Ni", "Ni", "Ni", "Ni", "Ni", "Ni", "Ni", "Ni", "Ni"], "cell": [[10.4352, 0.0, 0.0], [0.0, 10.4352, 0.0], [0.0, 0.0, 10.4352]], "positions": [[0.0, 0.0, 0.0], [0.0, 1.7392, 1.7392], [1.7392, 0.0, 1.7392], [1.7392, 1.7392, 0.0], [0.0, 0.0, 3.4784], [0.0, 1.7392, 5.2176], [1.7392, 0.0, 5.2176], [1.7392, 1.7392, 3.4784], [0.0, 0.0, 6.9568], [0.0, 1.7392, 8.696], [1.7392, 0.0, 8.696], [1.7392, 1.7392, 6.9568], [0.0, 3.4784, 0.0], [0.0, 5.2176, 1.7392], [1.7392, 3.4784, 1.7392], [1.7392, 5.2176, 0.0], [0.0, 3.4784, 3.4784], [0.0, 5.2176, 5.2176], [1.7392, 3.4784, 5.2176], [1.7392, 5.2176, 3.4784], [0.0, 3.4784, 6.9568], [0.0, 5.2176, 8.696], [1.7392, 3.4784, 8.696], [1.7392, 5.2176, 6.9568], [0.0, 6.9568, 0.0], [0.0, 8.696, 1.7392], [1.7392, 6.9568, 1.7392], [1.7392, 8.696, 0.0], [0.0, 6.9568, 3.4784], [0.0, 8.696, 5.2176], [1.7392, 6.9568, 5.2176], [1.7392, 8.696, 3.4784], [0.0, 6.9568, 6.9568], [0.0, 8.696, 8.696], [1.7392, 6.9568, 8.696], [1.7392, 8.696, 6.9568], [3.4784, 0.0, 0.0], [3.4784, 1.7392, 1.7392], [5.2176, 0.0, 1.7392], [5.2176, 1.7392, 0.0], [3.4784, 0.0, 3.4784], [3.4784, 1.7392, 5.2176], [5.2176, 0.0, 5.2176], [5.2176, 1.7392, 3.4784], [3.4784, 0.0, 6.9568], [3.4784, 1.7392, 8.696], [5.2176, 0.0, 8.696], [5.2176, 1.7392, 6.9568], [3.4784, 3.4784, 0.0], [3.4784, 5.2176, 1.7392], [5.2176, 3.4784, 1.7392], [5.2176, 5.2176, 0.0], [3.4784, 3.4784, 3.4784], [3.4784, 5.2176, 5.2176], [5.2176, 3.4784, 5.2176], [5.2176, 5.2176, 3.4784], [3.4784, 3.4784, 6.9568], [3.4784, 5.2176, 8.696], [5.2176, 3.4784, 8.696], [5.2176, 5.2176, 6.9568], [3.4784, 6.9568, 0.0], [3.4784, 8.696, 1.7392], [5.2176, 6.9568, 1.7392], [5.2176, 8.696, 0.0], [3.4784, 6.9568, 3.4784], [3.4784, 8.696, 5.2176], [5.2176, 6.9568, 5.2176], [5.2176, 8.696, 3.4784], [3.4784, 6.9568, 6.9568], [3.4784, 8.696, 8.696], [5.2176, 6.9568, 8.696], [5.2176, 8.696, 6.9568], [6.9568, 0.0, 0.0], [6.9568, 1.7392, 1.7392], [8.696, 0.0, 1.7392], [8.696, 1.7392, 0.0], [6.9568, 0.0, 3.4784], [6.9568, 1.7392, 5.2176], [8.696, 0.0, 5.2176], [8.696, 1.7392, 3.4784], [6.9568, 0.0, 6.9568], [6.9568, 1.7392, 8.696], [8.696, 0.0, 8.696], [8.696, 1.7392, 6.9568], [6.9568, 3.4784, 0.0], [6.9568, 5.2176, 1.7392], [8.696, 3.4784, 1.7392], [8.696, 5.2176, 0.0], [6.9568, 3.4784, 3.4784], [6.9568, 5.2176, 5.2176], [8.696, 3.4784, 5.2176], [8.696, 5.2176, 3.4784], [6.9568, 3.4784, 6.9568], [6.9568, 5.2176, 8.696], [8.696, 3.4784, 8.696], [8.696, 5.2176, 6.9568], [6.9568, 6.9568, 0.0], [6.9568, 8.696, 1.7392], [8.696, 6.9568, 1.7392], [8.696, 8.696, 0.0], [6.9568, 6.9568, 3.4784], [6.9568, 8.696, 5.2176], [8.696, 6.9568, 5.2176], [8.696, 8.696, 3.4784], [6.9568, 6.9568, 6.9568], [6.9568, 8.696, 8.696], [8.696, 6.9568, 8.696], [8.696, 8.696, 6.9568]]}, "relaxed_by_dft_angstrom": {"symbols": ["Ni", "Ni", "Ni", "Ni", "Ni", "Ni", "Ni", "Ni", "Ni", "Ni", "Ni", "Ni", "Ni", "Ni", "Ni", "Ni", "Ni", "Ni", "Ni", "Ni", "Ni", "Ni", "Ni", "Ni", "Ni", "Ni", "Ni", "Ni", "Ni", "Ni", "Ni", "Ni", "Ni", "Ni", "Ni", "Ni", "Ni", "Ni", "Ni", "Ni", "Ni", "Ni", "Ni", "Ni", "Ni", "Ni", "Ni", "Ni", "Ni", "Ni", "Ni", "Ni", "Ni", "Ni", "Ni", "Ni", "Ni", "Ni", "Ni", "Ni", "Ni", "Ni", "Ni", "Ni", "Ni", "Ni", "Ni", "Ni", "Ni", "Ni", "Ni", "Ni", "Ni", "Ni", "Ni", "Ni", "Ni", "Ni", "Ni", "Ni", "Ni", "Ni", "Ni", "Ni", "Ni", "Ni", "Ni", "Ni", "Ni", "Ni", "Ni", "Ni", "Ni", "Ni", "Ni", "Ni", "Ni", "Ni", "Ni", "Ni", "Ni", "Ni", "Ni", "Ni", "Ni", "Ni", "Ni", "Ni"], "cell": [[10.4352, 0.0, 0.0], [0.0, 10.4352, 0.0], [0.0, 0.0, 10.4352]], "positions": [[-0.0, -0.0, -0.0], [-0.0, 1.7392, 1.7392], [1.7392, -0.0, 1.7392], [1.7392, 1.7392, -0.0], [-0.0, -0.0, 3.4784], [-0.0, 1.7392, 5.2176], [1.7392, -0.0, 5.2176], [1.7392, 1.7392, 3.4784], [-0.0, -0.0, 6.9568], [-0.0, 1.7392, 8.696], [1.7392, -0.0, 8.696], [1.7392, 1.7392, 6.9568], [-0.0, 3.4784, -0.0], [-0.0, 5.2176, 1.7392], [1.7392, 3.4784, 1.7392], [1.7392, 5.2176, -0.0], [-0.0, 3.4784, 3.4784], [-0.0, 5.2176, 5.2176], [1.7392, 3.4784, 5.2176], [1.7392, 5.2176, 3.4784], [-0.0, 3.4784, 6.9568], [-0.0, 5.2176, 8.696], [1.7392, 3.4784, 8.696], [1.7392, 5.2176, 6.9568], [-0.0, 6.9568, -0.0], [-0.0, 8.696, 1.7392], [1.7392, 6.9568, 1.7392], [1.7392, 8.696, -0.0], [-0.0, 6.9568, 3.4784], [-0.0, 8.696, 5.2176], [1.7392, 6.9568, 5.2176], [1.7392, 8.696, 3.4784], [-0.0, 6.9568, 6.9568], [-0.0, 8.696, 8.696], [1.7392, 6.9568, 8.696], [1.7392, 8.696, 6.9568], [3.4784, -0.0, -0.0], [3.4784, 1.7392, 1.7392], [5.2176, -0.0, 1.7392], [5.2176, 1.7392, -0.0], [3.4784, -0.0, 3.4784], [3.4784, 1.7392, 5.2176], [5.2176, -0.0, 5.2176], [5.2176, 1.7392, 3.4784], [3.4784, -0.0, 6.9568], [3.4784, 1.7392, 8.696], [5.2176, -0.0, 8.696], [5.2176, 1.7392, 6.9568], [3.4784, 3.4784, -0.0], [3.4784, 5.2176, 1.7392], [5.2176, 3.4784, 1.7392], [5.2176, 5.2176, -0.0], [3.4784, 3.4784, 3.4784], [3.4784, 5.2176, 5.2176], [5.2176, 3.4784, 5.2176], [5.2176, 5.2176, 3.4784], [3.4784, 3.4784, 6.9568], [3.4784, 5.2176, 8.696], [5.2176, 3.4784, 8.696], [5.2176, 5.2176, 6.9568], [3.4784, 6.9568, -0.0], [3.4784, 8.696, 1.7392], [5.2176, 6.9568, 1.7392], [5.2176, 8.696, -0.0], [3.4784, 6.9568, 3.4784], [3.4784, 8.696, 5.2176], [5.2176, 6.9568, 5.2176], [5.2176, 8.696, 3.4784], [3.4784, 6.9568, 6.9568], [3.4784, 8.696, 8.696], [5.2176, 6.9568, 8.696], [5.2176, 8.696, 6.9568], [6.9568, -0.0, -0.0], [6.9568, 1.7392, 1.7392], [8.696, -0.0, 1.7392], [8.696, 1.7392, -0.0], [6.9568, -0.0, 3.4784], [6.9568, 1.7392, 5.2176], [8.696, -0.0, 5.2176], [8.696, 1.7392, 3.4784], [6.9568, -0.0, 6.9568], [6.9568, 1.7392, 8.696], [8.696, -0.0, 8.696], [8.696, 1.7392, 6.9568], [6.9568, 3.4784, -0.0], [6.9568, 5.2176, 1.7392], [8.696, 3.4784, 1.7392], [8.696, 5.2176, -0.0], [6.9568, 3.4784, 3.4784], [6.9568, 5.2176, 5.2176], [8.696, 3.4784, 5.2176], [8.696, 5.2176, 3.4784], [6.9568, 3.4784, 6.9568], [6.9568, 5.2176, 8.696], [8.696, 3.4784, 8.696], [8.696, 5.2176, 6.9568], [6.9568, 6.9568, -0.0], [6.9568, 8.696, 1.7392], [8.696, 6.9568, 1.7392], [8.696, 8.696, -0.0], [6.9568, 6.9568, 3.4784], [6.9568, 8.696, 5.2176], [8.696, 6.9568, 5.2176], [8.696, 8.696, 3.4784], [6.9568, 6.9568, 6.9568], [6.9568, 8.696, 8.696], [8.696, 6.9568, 8.696], [8.696, 8.696, 6.9568]]}}, {"cell": "grain with one N", "site": "interstitial, 6 neighbours at 1.82 Å and the next at 3.07", "energy_from_the_grain_eV": 0.0, "dft_version": "0.2.0", "k_mesh": [6, 6, 6], "energy_eV": -631674.5276360988, "stress_GPa": [[-1.5325, 0.0, -0.0], [0.0, -1.5325, -0.0], [-0.0, -0.0, -1.5325]], "total_site_moment_bohr_magnetons": 83.15, "start_made_by": "relaxation in the learned potential PET-OMat", "start_angstrom": {"symbols": ["Ni", "Ni", "Ni", "Ni", "Ni", "Ni", "Ni", "Ni", "Ni", "Ni", "Ni", "Ni", "Ni", "Ni", "Ni", "Ni", "Ni", "Ni", "Ni", "Ni", "Ni", "Ni", "Ni", "Ni", "Ni", "Ni", "Ni", "Ni", "Ni", "Ni", "Ni", "Ni", "Ni", "Ni", "Ni", "Ni", "Ni", "Ni", "Ni", "Ni", "Ni", "Ni", "Ni", "Ni", "Ni", "Ni", "Ni", "Ni", "Ni", "Ni", "Ni", "Ni", "Ni", "Ni", "Ni", "Ni", "Ni", "Ni", "Ni", "Ni", "Ni", "Ni", "Ni", "Ni", "Ni", "Ni", "Ni", "Ni", "Ni", "Ni", "Ni", "Ni", "Ni", "Ni", "Ni", "Ni", "Ni", "Ni", "Ni", "Ni", "Ni", "Ni", "Ni", "Ni", "Ni", "Ni", "Ni", "Ni", "Ni", "Ni", "Ni", "Ni", "Ni", "Ni", "Ni", "Ni", "Ni", "Ni", "Ni", "Ni", "Ni", "Ni", "Ni", "Ni", "Ni", "Ni", "Ni", "Ni", "N"], "cell": [[10.4352, 0.0, 0.0], [0.0, 10.4352, 0.0], [0.0, 0.0, 10.4352]], "positions": [[-0.080831, 0.002831, 0.005463], [-0.029887, 1.773277, 1.775909], [1.740559, 0.002831, 1.826853], [1.740559, 1.824221, 0.005463], [-0.011953, 0.002831, 3.497265], [-0.003189, 1.746579, 5.223063], [1.740559, 0.002831, 5.223063], [1.740559, 1.755343, 3.497265], [-0.011953, 0.002831, 6.948861], [-0.029887, 1.773277, 8.670217], [1.740559, 0.002831, 8.619274], [1.740559, 1.755343, 6.948861], [-0.011953, 3.494633, 0.005463], [-0.003189, 5.220431, 1.749211], [1.740559, 3.494633, 1.757975], [1.740559, 5.220431, 0.005463], [-0.002607, 3.489504, 3.492136], [-0.001656, 5.220431, 5.223063], [1.740559, 3.487058, 5.223063], [1.740559, 5.220431, 3.489691], [-0.002607, 3.489504, 6.95399], [-0.003189, 5.220431, 8.696916], [1.740559, 3.494633, 8.688151], [1.740559, 5.220431, 6.956436], [-0.011953, 6.946229, 0.005463], [-0.029887, 8.667585, 1.775909], [1.740559, 6.946229, 1.757975], [1.740559, 8.616642, 0.005463], [-0.002607, 6.951358, 3.492136], [-0.003189, 8.694284, 5.223063], [1.740559, 6.953804, 5.223063], [1.740559, 8.685519, 3.497265], [-0.002607, 6.951358, 6.95399], [-0.029887, 8.667585, 8.670217], [1.740559, 6.946229, 8.688151], [1.740559, 8.685519, 6.948861], [3.561948, 0.002831, 0.005463], [3.511005, 1.773277, 1.775909], [5.232361, 0.002831, 1.757975], [5.232361, 1.755343, 0.005463], [3.493071, 0.002831, 3.497265], [3.484306, 1.746579, 5.223063], [5.224786, 0.002831, 5.223063], [5.227232, 1.745997, 3.492136], [3.493071, 0.002831, 6.948861], [3.511005, 1.773277, 8.670217], [5.232361, 0.002831, 8.688151], [5.227232, 1.745997, 6.95399], [3.493071, 3.494633, 0.005463], [3.484306, 5.220431, 1.749211], [5.227232, 3.489504, 1.748629], [5.224786, 5.220431, 0.005463], [3.483725, 3.489504, 3.492136], [3.482774, 5.220431, 5.223063], [5.222482, 3.484754, 5.223063], [5.222482, 5.220431, 3.487386], [3.483725, 3.489504, 6.95399], [3.484306, 5.220431, 8.696916], [5.227232, 3.489504, 8.697497], [5.222482, 5.220431, 6.95874], [3.493071, 6.946229, 0.005463], [3.511005, 8.667585, 1.775909], [5.227232, 6.951358, 1.748629], [5.232361, 8.685519, 0.005463], [3.483725, 6.951358, 3.492136], [3.484306, 8.694284, 5.223063], [5.222482, 6.956108, 5.223063], [5.227232, 8.694865, 3.492136], [3.483725, 6.951358, 6.95399], [3.511005, 8.667585, 8.670217], [5.227232, 6.951358, 8.697497], [5.227232, 8.694865, 6.95399], [6.958159, 0.002831, 0.005463], [6.958159, 1.746579, 1.749211], [8.683957, 0.002831, 1.757975], [8.683957, 1.755343, 0.005463], [6.958159, 0.002831, 3.489691], [6.958159, 1.745046, 5.223063], [8.691532, 0.002831, 5.223063], [8.689086, 1.745997, 3.492136], [6.958159, 0.002831, 6.956436], [6.958159, 1.746579, 8.696916], [8.683957, 0.002831, 8.688151], [8.689086, 1.745997, 6.95399], [6.958159, 3.487058, 0.005463], [6.958159, 5.220431, 1.747678], [8.689086, 3.489504, 1.748629], [8.691532, 5.220431, 0.005463], [6.958159, 3.484754, 3.487386], [6.958159, 5.220431, 5.223063], [8.693836, 3.484754, 5.223063], [8.693836, 5.220431, 3.487386], [6.958159, 3.484754, 6.95874], [6.958159, 5.220431, 8.698448], [8.689086, 3.489504, 8.697497], [8.693836, 5.220431, 6.95874], [6.958159, 6.953804, 0.005463], [6.958159, 8.694284, 1.749211], [8.689086, 6.951358, 1.748629], [8.683957, 8.685519, 0.005463], [6.958159, 6.956108, 3.487386], [6.958159, 8.695816, 5.223063], [8.693836, 6.956108, 5.223063], [8.689086, 8.694865, 3.492136], [6.958159, 6.956108, 6.95874], [6.958159, 8.694284, 8.696916], [8.689086, 6.951358, 8.697497], [8.689086, 8.694865, 6.95399], [1.740559, 0.002831, 0.005463]]}, "relaxed_by_dft_angstrom": {"symbols": ["Ni", "Ni", "Ni", "Ni", "Ni", "Ni", "Ni", "Ni", "Ni", "Ni", "Ni", "Ni", "Ni", "Ni", "Ni", "Ni", "Ni", "Ni", "Ni", "Ni", "Ni", "Ni", "Ni", "Ni", "Ni", "Ni", "Ni", "Ni", "Ni", "Ni", "Ni", "Ni", "Ni", "Ni", "Ni", "Ni", "Ni", "Ni", "Ni", "Ni", "Ni", "Ni", "Ni", "Ni", "Ni", "Ni", "Ni", "Ni", "Ni", "Ni", "Ni", "Ni", "Ni", "Ni", "Ni", "Ni", "Ni", "Ni", "Ni", "Ni", "Ni", "Ni", "Ni", "Ni", "Ni", "Ni", "Ni", "Ni", "Ni", "Ni", "Ni", "Ni", "Ni", "Ni", "Ni", "Ni", "Ni", "Ni", "Ni", "Ni", "Ni", "Ni", "Ni", "Ni", "Ni", "Ni", "Ni", "Ni", "Ni", "Ni", "Ni", "Ni", "Ni", "Ni", "Ni", "Ni", "Ni", "Ni", "Ni", "Ni", "Ni", "Ni", "Ni", "Ni", "Ni", "Ni", "Ni", "Ni", "N"], "cell": [[10.4352, 0.0, 0.0], [0.0, 10.4352, 0.0], [0.0, 0.0, 10.4352]], "positions": [[-0.083633, 0.002831, 0.005463], [-0.031075, 1.774465, 1.777097], [1.740559, 0.002831, 1.829655], [1.740559, 1.827023, 0.005463], [-0.01354, 0.002831, 3.499074], [-0.002997, 1.746387, 5.223063], [1.740559, 0.002831, 5.223063], [1.740559, 1.75693, 3.499074], [-0.01354, 0.002831, 6.947052], [-0.031075, 1.774465, 8.669029], [1.740559, 0.002831, 8.616471], [1.740559, 1.75693, 6.947052], [-0.01354, 3.496442, 0.005463], [-0.002997, 5.220431, 1.749019], [1.740559, 3.496442, 1.759562], [1.740559, 5.220431, 0.005463], [-0.002955, 3.489278, 3.49191], [-0.003574, 5.220431, 5.223063], [1.740559, 3.488582, 5.223063], [1.740559, 5.220431, 3.491214], [-0.002955, 3.489278, 6.954216], [-0.002997, 5.220431, 8.697107], [1.740559, 3.496442, 8.686565], [1.740559, 5.220431, 6.954913], [-0.01354, 6.94442, 0.005463], [-0.031075, 8.666397, 1.777097], [1.740559, 6.94442, 1.759562], [1.740559, 8.613839, 0.005463], [-0.002955, 6.951584, 3.49191], [-0.002997, 8.694475, 5.223063], [1.740559, 6.95228, 5.223063], [1.740559, 8.683932, 3.499074], [-0.002955, 6.951584, 6.954216], [-0.031075, 8.666397, 8.669029], [1.740559, 6.94442, 8.686565], [1.740559, 8.683932, 6.947052], [3.564751, 0.002831, 0.005463], [3.512193, 1.774465, 1.777097], [5.23417, 0.002831, 1.759562], [5.23417, 1.75693, 0.005463], [3.494658, 0.002831, 3.499074], [3.484115, 1.746387, 5.223063], [5.22631, 0.002831, 5.223063], [5.227006, 1.746345, 3.49191], [3.494658, 0.002831, 6.947052], [3.512193, 1.774465, 8.669029], [5.23417, 0.002831, 8.686565], [5.227006, 1.746345, 6.954216], [3.494658, 3.496442, 0.005463], [3.484115, 5.220431, 1.749019], [5.227006, 3.489278, 1.748977], [5.22631, 5.220431, 0.005463], [3.484073, 3.489278, 3.49191], [3.484692, 5.220431, 5.223063], [5.222138, 3.48441, 5.223063], [5.222138, 5.220431, 3.487042], [3.484073, 3.489278, 6.954216], [3.484115, 5.220431, 8.697107], [5.227006, 3.489278, 8.697149], [5.222138, 5.220431, 6.959084], [3.494658, 6.94442, 0.005463], [3.512193, 8.666397, 1.777097], [5.227006, 6.951584, 1.748977], [5.23417, 8.683932, 0.005463], [3.484073, 6.951584, 3.49191], [3.484115, 8.694475, 5.223063], [5.222138, 6.956452, 5.223063], [5.227006, 8.694517, 3.49191], [3.484073, 6.951584, 6.954216], [3.512193, 8.666397, 8.669029], [5.227006, 6.951584, 8.697149], [5.227006, 8.694517, 6.954216], [6.958159, 0.002831, 0.005463], [6.958159, 1.746387, 1.749019], [8.682148, 0.002831, 1.759562], [8.682148, 1.75693, 0.005463], [6.958159, 0.002831, 3.491214], [6.958159, 1.746964, 5.223063], [8.690008, 0.002831, 5.223063], [8.689312, 1.746345, 3.49191], [6.958159, 0.002831, 6.954913], [6.958159, 1.746387, 8.697107], [8.682148, 0.002831, 8.686565], [8.689312, 1.746345, 6.954216], [6.958159, 3.488582, 0.005463], [6.958159, 5.220431, 1.749596], [8.689312, 3.489278, 1.748977], [8.690008, 5.220431, 0.005463], [6.958159, 3.48441, 3.487042], [6.958159, 5.220431, 5.223063], [8.69418, 3.48441, 5.223063], [8.69418, 5.220431, 3.487042], [6.958159, 3.48441, 6.959084], [6.958159, 5.220431, 8.69653], [8.689312, 3.489278, 8.697149], [8.69418, 5.220431, 6.959084], [6.958159, 6.95228, 0.005463], [6.958159, 8.694475, 1.749019], [8.689312, 6.951584, 1.748977], [8.682148, 8.683932, 0.005463], [6.958159, 6.956452, 3.487042], [6.958159, 8.693898, 5.223063], [8.69418, 6.956452, 5.223063], [8.689312, 8.694517, 3.49191], [6.958159, 6.956452, 6.959084], [6.958159, 8.694475, 8.697107], [8.689312, 6.951584, 8.697149], [8.689312, 8.694517, 6.954216], [1.740559, 0.002831, 0.005463]]}}, {"cell": "clean Σ5(210) tilt boundary", "dft_version": "0.2.0", "k_mesh": [5, 4, 2], "energy_eV": -514375.4687607335, "stress_GPa": [[2.1371, 0.0001, -0.1348], [0.0001, 3.2277, -0.0637], [-0.1348, -0.0637, -0.5934]], "total_site_moment_bohr_magnetons": 72.12, "start_made_by": "relaxation in the learned potential PET-OMat", "start_angstrom": {"symbols": ["Ni", "Ni", "Ni", "Ni", "Ni", "Ni", "Ni", "Ni", "Ni", "Ni", "Ni", "Ni", "Ni", "Ni", "Ni", "Ni", "Ni", "Ni", "Ni", "Ni", "Ni", "Ni", "Ni", "Ni", "Ni", "Ni", "Ni", "Ni", "Ni", "Ni", "Ni", "Ni", "Ni", "Ni", "Ni", "Ni", "Ni", "Ni", "Ni", "Ni", "Ni", "Ni", "Ni", "Ni", "Ni", "Ni", "Ni", "Ni", "Ni", "Ni", "Ni", "Ni", "Ni", "Ni", "Ni", "Ni", "Ni", "Ni", "Ni", "Ni", "Ni", "Ni", "Ni", "Ni", "Ni", "Ni", "Ni", "Ni", "Ni", "Ni", "Ni", "Ni", "Ni", "Ni", "Ni", "Ni", "Ni", "Ni", "Ni", "Ni", "Ni", "Ni", "Ni", "Ni", "Ni", "Ni", "Ni", "Ni"], "cell": [[6.9568, 0.0, 0.0], [0.0, 7.777939, -0.0], [-0.028987, 1.490772, 17.769768]], "positions": [[1.725689, 1.976491, 14.00694], [3.465594, 3.524766, 14.529342], [1.725414, 5.067471, 15.390601], [1.724205, 2.766764, 16.230009], [3.46329, 4.294978, 16.908952], [6.940482, 1.99427, 17.748361], [1.750888, 2.046204, 0.839851], [3.490792, 3.594479, 1.362253], [3.485547, 1.214253, 2.464736], [1.741833, 2.018969, 4.109696], [1.741341, 7.460923, 3.548519], [6.948535, 8.245686, 12.904457], [1.735941, 1.999016, 11.820674], [3.474649, 3.552001, 11.259497], [3.475516, 1.204352, 10.425096], [1.737266, 2.798121, 9.601908], [1.737673, 8.230225, 8.861344], [3.477462, 2.002513, 8.084547], [1.73902, 3.568457, 7.284646], [1.739609, 1.229714, 6.507849], [3.479215, 2.772849, 5.767285], [3.480165, 0.477648, 4.944097], [3.464889, 5.86546, 14.00694], [5.204794, 7.413736, 14.529342], [3.464614, 8.956441, 15.390601], [3.463405, 6.655733, 16.230009], [5.20249, 8.183947, 16.908952], [1.722882, 5.88324, 17.748361], [3.490088, 5.935173, 0.839851], [5.229992, 7.483448, 1.362253], [5.224747, 5.103223, 2.464736], [3.481033, 5.907939, 4.109696], [3.480541, 3.571954, 3.548519], [1.730935, 4.356716, 12.904457], [3.475141, 5.887986, 11.820674], [5.213849, 7.44097, 11.259497], [5.214716, 5.093322, 10.425096], [3.476466, 6.68709, 9.601908], [3.476873, 4.341256, 8.861344], [5.216662, 5.891482, 8.084547], [3.47822, 7.457426, 7.284646], [3.478809, 5.118683, 6.507849], [5.218415, 6.661819, 5.767285], [5.219365, 4.366617, 4.944097], [5.204089, 1.976491, 14.00694], [6.943994, 3.524766, 14.529342], [5.203814, 5.067471, 15.390601], [5.202605, 2.766764, 16.230009], [6.94169, 4.294978, 16.908952], [3.462082, 1.99427, 17.748361], [5.229288, 2.046204, 0.839851], [6.969192, 3.594479, 1.362253], [6.963947, 1.214253, 2.464736], [5.220233, 2.018969, 4.109696], [5.219741, 7.460923, 3.548519], [3.470135, 8.245686, 12.904457], [5.214341, 1.999016, 11.820674], [6.953049, 3.552001, 11.259497], [6.953916, 1.204352, 10.425096], [5.215666, 2.798121, 9.601908], [5.216073, 8.230225, 8.861344], [6.955862, 2.002513, 8.084547], [5.21742, 3.568457, 7.284646], [5.218009, 1.229714, 6.507849], [6.957615, 2.772849, 5.767285], [6.958565, 0.477648, 4.944097], [6.943289, 5.86546, 14.00694], [1.726394, 7.413736, 14.529342], [6.943014, 8.956441, 15.390601], [6.941805, 6.655733, 16.230009], [1.72409, 8.183947, 16.908952], [5.201282, 5.88324, 17.748361], [6.968488, 5.935173, 0.839851], [1.751592, 7.483448, 1.362253], [1.746347, 5.103223, 2.464736], [6.959433, 5.907939, 4.109696], [6.958941, 3.571954, 3.548519], [5.209335, 4.356716, 12.904457], [6.953541, 5.887986, 11.820674], [1.735449, 7.44097, 11.259497], [1.736316, 5.093322, 10.425096], [6.954866, 6.68709, 9.601908], [6.955273, 4.341256, 8.861344], [1.738262, 5.891482, 8.084547], [6.95662, 7.457426, 7.284646], [6.957209, 5.118683, 6.507849], [1.740015, 6.661819, 5.767285], [1.740965, 4.366617, 4.944097]]}, "relaxed_by_dft_angstrom": {"symbols": ["Ni", "Ni", "Ni", "Ni", "Ni", "Ni", "Ni", "Ni", "Ni", "Ni", "Ni", "Ni", "Ni", "Ni", "Ni", "Ni", "Ni", "Ni", "Ni", "Ni", "Ni", "Ni", "Ni", "Ni", "Ni", "Ni", "Ni", "Ni", "Ni", "Ni", "Ni", "Ni", "Ni", "Ni", "Ni", "Ni", "Ni", "Ni", "Ni", "Ni", "Ni", "Ni", "Ni", "Ni", "Ni", "Ni", "Ni", "Ni", "Ni", "Ni", "Ni", "Ni", "Ni", "Ni", "Ni", "Ni", "Ni", "Ni", "Ni", "Ni", "Ni", "Ni", "Ni", "Ni", "Ni", "Ni", "Ni", "Ni", "Ni", "Ni", "Ni", "Ni", "Ni", "Ni", "Ni", "Ni", "Ni", "Ni", "Ni", "Ni", "Ni", "Ni", "Ni", "Ni", "Ni", "Ni", "Ni", "Ni"], "cell": [[6.9568, 0.0, 0.0], [0.0, 7.777939, 0.0], [-0.028987, 1.490772, 17.769768]], "positions": [[1.725985, 1.972552, 14.000252], [3.465675, 3.532944, 14.53777], [1.725301, 5.07047, 15.395501], [1.724402, 2.764962, 16.223142], [3.463093, 4.296779, 16.915819], [6.940594, 1.991271, 17.74346], [1.750807, 2.038026, 0.831423], [3.490496, 3.598417, 1.368941], [3.485881, 1.221099, 2.466996], [1.742325, 2.009432, 4.12137], [1.741879, 7.462393, 3.549347], [6.948201, 8.238841, 12.902197], [1.735403, 1.997546, 11.819846], [3.474157, 3.561537, 11.247823], [3.475233, 1.210341, 10.416541], [1.736974, 2.797215, 9.600503], [1.737571, 8.229402, 8.856808], [3.477402, 2.004237, 8.085435], [1.739079, 3.566733, 7.283758], [1.739711, 1.230537, 6.512385], [3.479508, 2.773755, 5.76869], [3.480449, 0.471659, 4.952652], [3.465185, 5.861522, 14.000252], [5.204875, 7.421913, 14.53777], [3.464501, 8.95944, 15.395501], [3.463602, 6.653932, 16.223142], [5.202293, 8.185749, 16.915819], [1.722994, 5.880241, 17.74346], [3.490007, 5.926995, 0.831423], [5.229696, 7.487387, 1.368941], [5.225081, 5.110068, 2.466996], [3.481525, 5.898402, 4.12137], [3.481079, 3.573424, 3.549347], [1.730601, 4.349871, 12.902197], [3.474603, 5.886515, 11.819846], [5.213357, 7.450507, 11.247823], [5.214433, 5.09931, 10.416541], [3.476174, 6.686184, 9.600503], [3.476771, 4.340433, 8.856808], [5.216602, 5.893207, 8.085435], [3.478279, 7.455702, 7.283758], [3.478911, 5.119506, 6.512385], [5.218708, 6.662724, 5.76869], [5.219649, 4.360629, 4.952652], [5.204385, 1.972552, 14.000252], [6.944075, 3.532944, 14.53777], [5.203701, 5.07047, 15.395501], [5.202802, 2.764962, 16.223142], [6.941493, 4.296779, 16.915819], [3.462194, 1.991271, 17.74346], [5.229207, 2.038026, 0.831423], [6.968896, 3.598417, 1.368941], [6.964281, 1.221099, 2.466996], [5.220725, 2.009432, 4.12137], [5.220279, 7.462393, 3.549347], [3.469801, 8.238841, 12.902197], [5.213803, 1.997546, 11.819846], [6.952557, 3.561537, 11.247823], [6.953633, 1.210341, 10.416541], [5.215374, 2.797215, 9.600503], [5.215971, 8.229402, 8.856808], [6.955802, 2.004237, 8.085435], [5.217479, 3.566733, 7.283758], [5.218111, 1.230537, 6.512385], [6.957908, 2.773755, 5.76869], [6.958849, 0.471659, 4.952652], [6.943585, 5.861522, 14.000252], [1.726475, 7.421913, 14.53777], [6.942901, 8.95944, 15.395501], [6.942002, 6.653932, 16.223142], [1.723893, 8.185749, 16.915819], [5.201394, 5.880241, 17.74346], [6.968407, 5.926995, 0.831423], [1.751296, 7.487387, 1.368941], [1.746681, 5.110068, 2.466996], [6.959925, 5.898402, 4.12137], [6.959479, 3.573424, 3.549347], [5.209001, 4.349871, 12.902197], [6.953003, 5.886515, 11.819846], [1.734957, 7.450507, 11.247823], [1.736033, 5.09931, 10.416541], [6.954574, 6.686184, 9.600503], [6.955171, 4.340433, 8.856808], [1.738202, 5.893207, 8.085435], [6.956679, 7.455702, 7.283758], [6.957311, 5.119506, 6.512385], [1.740308, 6.662724, 5.76869], [1.741249, 4.360629, 4.952652]]}}, {"cell": "Σ5(210) tilt boundary with one N", "site": "interstitial, 6 neighbours at 1.86–1.89 Å and the next at 3.16", "energy_from_the_grain_eV": -1.012, "dft_version": "0.2.0", "k_mesh": [5, 4, 2], "energy_eV": -514760.24070968956, "stress_GPa": [[1.1166, 0.0005, -0.13], [0.0005, 1.9778, -0.0766], [-0.13, -0.0766, -1.9473]], "total_site_moment_bohr_magnetons": 69.36, "start_made_by": "relaxation in the learned potential PET-OMat", "start_angstrom": {"symbols": ["Ni", "Ni", "Ni", "Ni", "Ni", "Ni", "Ni", "Ni", "Ni", "Ni", "Ni", "Ni", "Ni", "Ni", "Ni", "Ni", "Ni", "Ni", "Ni", "Ni", "Ni", "Ni", "Ni", "Ni", "Ni", "Ni", "Ni", "Ni", "Ni", "Ni", "Ni", "Ni", "Ni", "Ni", "Ni", "Ni", "Ni", "Ni", "Ni", "Ni", "Ni", "Ni", "Ni", "Ni", "Ni", "Ni", "Ni", "Ni", "Ni", "Ni", "Ni", "Ni", "Ni", "Ni", "Ni", "Ni", "Ni", "Ni", "Ni", "Ni", "Ni", "Ni", "Ni", "Ni", "Ni", "Ni", "Ni", "Ni", "Ni", "Ni", "Ni", "Ni", "Ni", "Ni", "Ni", "Ni", "Ni", "Ni", "Ni", "Ni", "Ni", "Ni", "Ni", "Ni", "Ni", "Ni", "Ni", "Ni", "N"], "cell": [[6.9568, 0.0, 0.0], [0.0, 7.777939, 0.0], [-0.028987, 1.490772, 17.769768]], "positions": [[1.725342, 1.979855, 13.992481], [3.464862, 3.5347, 14.535245], [1.725118, 5.073282, 15.392622], [1.724348, 2.76814, 16.214895], [3.454911, 4.305939, 16.914589], [6.918742, 1.979305, 17.686958], [1.749666, 2.063787, 0.839662], [3.521245, 3.637667, 1.369694], [3.588914, 1.27078, 2.471552], [1.742521, 2.036076, 4.122145], [1.740397, 7.411134, 3.592334], [6.947742, 8.242081, 12.897476], [1.735626, 1.996031, 11.819728], [3.474451, 3.560242, 11.259179], [3.474979, 1.211753, 10.42438], [1.73703, 2.801493, 9.611304], [1.737706, 8.232515, 8.877815], [3.474506, 2.010946, 8.100096], [1.739018, 3.574234, 7.299143], [1.739636, 1.237524, 6.533582], [3.469865, 2.786721, 5.782898], [3.501932, 0.465391, 5.017434], [3.464907, 5.858451, 13.999205], [5.204894, 7.41963, 14.519522], [3.463855, 8.956561, 15.369424], [3.460152, 6.658396, 16.208663], [5.202471, 8.190987, 16.891592], [1.723358, 5.894381, 17.747162], [3.507453, 5.931354, 0.800672], [5.229487, 7.493939, 1.362143], [5.225156, 5.155337, 2.473248], [3.497711, 5.90704, 4.162873], [3.515172, 3.6195, 3.562338], [1.73078, 4.351218, 12.906212], [3.47517, 5.884056, 11.826125], [5.213553, 7.448629, 11.260759], [5.214826, 5.098052, 10.429757], [3.47667, 6.6875, 9.618125], [3.476312, 4.343194, 8.874406], [5.216633, 5.894885, 8.108549], [3.476704, 7.45946, 7.317562], [3.475496, 5.127208, 6.539218], [5.218468, 6.673089, 5.802087], [5.219532, 4.376722, 4.994731], [5.203981, 1.973879, 13.986951], [6.944799, 3.53479, 14.535545], [5.203574, 5.074645, 15.390306], [5.203165, 2.777494, 16.19157], [6.949743, 4.305998, 16.914879], [3.48452, 1.979564, 17.68636], [5.229348, 2.054315, 0.768572], [6.937694, 3.638361, 1.369632], [6.862937, 1.271375, 2.472913], [5.220302, 2.027718, 4.193754], [5.220549, 7.471425, 3.566173], [3.470514, 8.241846, 12.897602], [5.213944, 1.996759, 11.815803], [6.952779, 3.560184, 11.259442], [6.9547, 1.211876, 10.424261], [5.215479, 2.80109, 9.608943], [5.216108, 8.232644, 8.879904], [6.95869, 2.010889, 8.099963], [5.217329, 3.573202, 7.302251], [5.217905, 1.244005, 6.554112], [6.967311, 2.786768, 5.782718], [6.936804, 0.465661, 5.017627], [6.942986, 5.858643, 13.999119], [1.726555, 7.420049, 14.51337], [6.943369, 8.956227, 15.369502], [6.946042, 6.658372, 16.208884], [1.724242, 8.188816, 16.884928], [5.201605, 5.892298, 17.715535], [6.951443, 5.931627, 0.800931], [1.751941, 7.436349, 1.331968], [1.746445, 5.117195, 2.472056], [6.942412, 5.905961, 4.163764], [6.924763, 3.618023, 3.561989], [5.208982, 4.34972, 12.905913], [6.952606, 5.884167, 11.826158], [1.735258, 7.44867, 11.259898], [1.736397, 5.098076, 10.431521], [6.954185, 6.687504, 9.618074], [6.955727, 4.343124, 8.874443], [1.738315, 5.894872, 8.111667], [6.95822, 7.459348, 7.31756], [6.960259, 5.127046, 6.539677], [1.740058, 6.670765, 5.805668], [1.741031, 4.377871, 4.960427], [1.747607, 1.128624, 2.470913]]}, "relaxed_by_dft_angstrom": {"symbols": ["Ni", "Ni", "Ni", "Ni", "Ni", "Ni", "Ni", "Ni", "Ni", "Ni", "Ni", "Ni", "Ni", "Ni", "Ni", "Ni", "Ni", "Ni", "Ni", "Ni", "Ni", "Ni", "Ni", "Ni", "Ni", "Ni", "Ni", "Ni", "Ni", "Ni", "Ni", "Ni", "Ni", "Ni", "Ni", "Ni", "Ni", "Ni", "Ni", "Ni", "Ni", "Ni", "Ni", "Ni", "Ni", "Ni", "Ni", "Ni", "Ni", "Ni", "Ni", "Ni", "Ni", "Ni", "Ni", "Ni", "Ni", "Ni", "Ni", "Ni", "Ni", "Ni", "Ni", "Ni", "Ni", "Ni", "Ni", "Ni", "Ni", "Ni", "Ni", "Ni", "Ni", "Ni", "Ni", "Ni", "Ni", "Ni", "Ni", "Ni", "Ni", "Ni", "Ni", "Ni", "Ni", "Ni", "Ni", "Ni", "N"], "cell": [[6.9568, 0.0, 0.0], [0.0, 7.777939, 0.0], [-0.028987, 1.490772, 17.769768]], "positions": [[1.726216, 1.978924, 13.994583], [3.464422, 3.533616, 14.530962], [1.725453, 5.071709, 15.393208], [1.724575, 2.768099, 16.21589], [3.456344, 4.304018, 16.912462], [6.920513, 1.980383, 17.686697], [1.750498, 2.07294, 0.838337], [3.519995, 3.63404, 1.368186], [3.601774, 1.275464, 2.469995], [1.742585, 2.045073, 4.123798], [1.740685, 7.404004, 3.595906], [6.947557, 8.244691, 12.897065], [1.735358, 1.997298, 11.821355], [3.474331, 3.55946, 11.261172], [3.47447, 1.210983, 10.425676], [1.736857, 2.801188, 9.612315], [1.737388, 8.232418, 8.879353], [3.47416, 2.010428, 8.100866], [1.73895, 3.573256, 7.297377], [1.739497, 1.237697, 6.535019], [3.47175, 2.786364, 5.782593], [3.499272, 0.467797, 5.017618], [3.466357, 5.859543, 14.001105], [5.205109, 7.419097, 14.519068], [3.464924, 8.955469, 15.368186], [3.460851, 6.658003, 16.20995], [5.202671, 8.189047, 16.892258], [1.723199, 5.899855, 17.744391], [3.510573, 5.933196, 0.803395], [5.229667, 7.491218, 1.361777], [5.225044, 5.147825, 2.47255], [3.499359, 5.911837, 4.160579], [3.510885, 3.619311, 3.562659], [1.730689, 4.353224, 12.904262], [3.475782, 5.884008, 11.827108], [5.213294, 7.448232, 11.262425], [5.214361, 5.09769, 10.430536], [3.476525, 6.687033, 9.619276], [3.476484, 4.343425, 8.874057], [5.216411, 5.894892, 8.107637], [3.476558, 7.459183, 7.318578], [3.475501, 5.127525, 6.53933], [5.218333, 6.671821, 5.800313], [5.219399, 4.380688, 4.990034], [5.204584, 1.974984, 13.989478], [6.945758, 3.533616, 14.530894], [5.203962, 5.071807, 15.391777], [5.203234, 2.775354, 16.193248], [6.948678, 4.304, 16.912572], [3.483258, 1.980692, 17.686284], [5.229751, 2.057164, 0.768125], [6.939513, 3.63468, 1.368323], [6.848594, 1.275226, 2.47251], [5.220322, 2.032897, 4.193057], [5.220327, 7.471411, 3.566188], [3.470685, 8.244562, 12.896988], [5.213774, 1.997371, 11.817043], [6.952292, 3.55946, 11.261165], [6.95423, 1.210971, 10.425695], [5.215291, 2.801257, 9.610168], [5.215794, 8.233177, 8.87953], [6.958728, 2.010428, 8.10083], [5.217214, 3.572443, 7.299545], [5.217716, 1.242663, 6.553554], [6.965299, 2.786417, 5.782732], [6.939064, 0.468091, 5.018095], [6.942793, 5.859672, 14.001199], [1.726782, 7.417605, 14.509774], [6.943069, 8.955426, 15.368237], [6.945225, 6.658051, 16.210198], [1.724387, 8.187502, 16.879959], [5.201649, 5.894105, 17.718063], [6.949025, 5.933777, 0.804305], [1.752486, 7.42513, 1.322902], [1.746744, 5.107643, 2.471606], [6.940907, 5.91133, 4.161317], [6.929658, 3.618787, 3.56276], [5.209072, 4.351802, 12.905121], [6.951729, 5.884, 11.827208], [1.734878, 7.447802, 11.261215], [1.735935, 5.096236, 10.435051], [6.953931, 6.687001, 9.619371], [6.955182, 4.343409, 8.874059], [1.737972, 5.894288, 8.114125], [6.957805, 7.459229, 7.318665], [6.960222, 5.127494, 6.539474], [1.739886, 6.671193, 5.807176], [1.74105, 4.384906, 4.963017], [1.746861, 1.119989, 2.470318]]}}, {"cell": "Σ5(210) tilt boundary with one N", "site": "interstitial, 5 neighbours at 1.78–1.87 Å and the next at 2.82", "energy_from_the_grain_eV": -0.765, "dft_version": "0.2.0", "k_mesh": [5, 4, 2], "energy_eV": -514760.0025858343, "stress_GPa": [[0.8877, 0.1837, -0.1634], [0.1837, 1.8469, -0.0867], [-0.1634, -0.0867, -1.5997]], "total_site_moment_bohr_magnetons": 69.62, "start_made_by": "relaxation in the learned potential PET-OMat", "start_angstrom": {"symbols": ["Ni", "Ni", "Ni", "Ni", "Ni", "Ni", "Ni", "Ni", "Ni", "Ni", "Ni", "Ni", "Ni", "Ni", "Ni", "Ni", "Ni", "Ni", "Ni", "Ni", "Ni", "Ni", "Ni", "Ni", "Ni", "Ni", "Ni", "Ni", "Ni", "Ni", "Ni", "Ni", "Ni", "Ni", "Ni", "Ni", "Ni", "Ni", "Ni", "Ni", "Ni", "Ni", "Ni", "Ni", "Ni", "Ni", "Ni", "Ni", "Ni", "Ni", "Ni", "Ni", "Ni", "Ni", "Ni", "Ni", "Ni", "Ni", "Ni", "Ni", "Ni", "Ni", "Ni", "Ni", "Ni", "Ni", "Ni", "Ni", "Ni", "Ni", "Ni", "Ni", "Ni", "Ni", "Ni", "Ni", "Ni", "Ni", "Ni", "Ni", "Ni", "Ni", "Ni", "Ni", "Ni", "Ni", "Ni", "Ni", "N"], "cell": [[6.9568, 0.0, 0.0], [0.0, 7.777939, 0.0], [-0.028987, 1.490772, 17.769768]], "positions": [[1.778468, 1.962136, 14.010616], [3.456298, 3.55892, 14.603321], [1.720196, 5.075159, 15.423525], [1.722384, 2.766857, 16.235015], [3.464881, 4.302019, 16.942522], [6.946144, 1.998395, 17.758877], [1.752925, 2.044456, 0.843973], [3.494469, 3.605837, 1.383873], [3.488591, 1.223009, 2.476159], [1.74304, 2.008885, 4.121962], [1.74219, 7.461021, 3.559066], [6.992233, 8.181094, 12.907965], [1.789885, 1.979844, 11.820348], [3.462999, 3.579428, 11.191097], [3.472192, 1.192131, 10.380283], [1.729035, 2.788304, 9.599752], [1.734459, 8.22009, 8.830261], [3.477024, 1.999579, 8.078413], [1.735155, 3.560906, 7.283451], [1.740844, 1.227714, 6.504418], [3.480408, 2.770581, 5.770642], [3.482751, 0.47063, 4.9525], [3.434193, 5.901247, 14.023823], [5.209238, 7.404456, 14.56302], [3.466684, 8.952825, 15.44004], [3.465073, 6.655071, 16.255072], [5.211468, 8.188929, 16.931592], [1.7239, 5.881628, 17.766484], [3.492389, 5.934469, 0.856106], [5.232322, 7.495465, 1.377295], [5.227577, 5.109918, 2.47933], [3.482433, 5.897238, 4.122828], [3.48146, 3.571617, 3.558714], [1.821744, 4.389052, 12.907176], [3.438758, 5.916164, 11.807369], [5.215299, 7.420866, 11.23417], [5.217537, 5.111557, 10.398361], [3.474306, 6.673949, 9.582287], [3.47622, 4.335556, 8.840243], [5.221292, 5.885766, 8.07548], [3.480207, 7.451038, 7.276584], [3.479477, 5.114952, 6.508545], [5.219068, 6.658861, 5.76691], [5.220419, 4.357992, 4.955511], [5.182608, 1.937013, 14.04363], [6.977828, 3.536536, 14.464335], [5.208006, 5.095728, 15.426648], [5.206415, 2.770363, 16.250162], [6.94146, 4.294868, 16.916479], [3.463441, 1.996404, 17.760915], [5.23288, 2.044214, 0.843307], [6.971127, 3.597513, 1.379438], [6.965014, 1.222316, 2.475772], [5.221469, 2.008603, 4.122835], [5.220517, 7.460078, 3.553226], [3.469116, 8.21777, 12.909684], [5.178597, 1.943888, 11.787084], [6.973507, 3.547218, 11.347077], [6.973456, 1.191904, 10.39991], [5.21762, 2.791783, 9.586655], [5.220638, 8.222383, 8.851741], [6.957232, 1.999035, 8.080909], [5.222056, 3.562218, 7.283194], [5.21832, 1.227457, 6.510273], [6.957826, 2.769946, 5.768038], [6.957932, 0.470279, 4.952687], [6.981962, 5.911683, 14.012338], [1.737294, 7.443212, 14.586337], [6.965603, 8.949859, 15.424589], [6.948645, 6.654381, 16.251768], [1.723559, 8.185997, 16.953168], [5.207324, 5.886305, 17.76635], [6.971122, 5.932761, 0.85858], [1.754471, 7.498727, 1.386165], [1.74879, 5.108303, 2.479843], [6.960985, 5.897265, 4.123547], [6.959829, 3.572643, 3.555554], [5.138942, 4.57616, 12.91014], [6.989234, 5.922326, 11.818812], [1.742391, 7.461886, 11.214088], [1.725822, 5.091711, 10.400918], [6.957839, 6.677048, 9.586561], [6.953004, 4.327568, 8.868637], [1.73421, 5.88294, 8.075652], [6.954859, 7.450925, 7.274873], [6.957632, 5.11459, 6.507582], [1.741432, 6.658468, 5.769125], [1.741844, 4.357888, 4.955989], [6.08488, 3.071548, 12.911488]]}, "relaxed_by_dft_angstrom": {"symbols": ["Ni", "Ni", "Ni", "Ni", "Ni", "Ni", "Ni", "Ni", "Ni", "Ni", "Ni", "Ni", "Ni", "Ni", "Ni", "Ni", "Ni", "Ni", "Ni", "Ni", "Ni", "Ni", "Ni", "Ni", "Ni", "Ni", "Ni", "Ni", "Ni", "Ni", "Ni", "Ni", "Ni", "Ni", "Ni", "Ni", "Ni", "Ni", "Ni", "Ni", "Ni", "Ni", "Ni", "Ni", "Ni", "Ni", "Ni", "Ni", "Ni", "Ni", "Ni", "Ni", "Ni", "Ni", "Ni", "Ni", "Ni", "Ni", "Ni", "Ni", "Ni", "Ni", "Ni", "Ni", "Ni", "Ni", "Ni", "Ni", "Ni", "Ni", "Ni", "Ni", "Ni", "Ni", "Ni", "Ni", "Ni", "Ni", "Ni", "Ni", "Ni", "Ni", "Ni", "Ni", "Ni", "Ni", "Ni", "Ni", "N"], "cell": [[6.9568, 0.0, 0.0], [0.0, 7.777939, 0.0], [-0.028987, 1.490772, 17.769768]], "positions": [[1.776843, 1.95878, 14.013741], [3.449839, 3.551698, 14.611639], [1.723043, 5.077842, 15.423672], [1.722469, 2.768724, 16.241013], [3.465023, 4.304569, 16.946065], [6.946938, 2.000756, 17.763183], [1.753401, 2.045382, 0.849635], [3.493871, 3.60559, 1.385029], [3.490714, 1.222596, 2.476333], [1.743634, 2.012327, 4.121074], [1.743292, 7.463782, 3.558382], [6.995412, 8.179063, 12.908761], [1.786542, 1.972274, 11.819181], [3.456124, 3.570909, 11.184074], [3.472901, 1.190963, 10.380121], [1.728954, 2.789384, 9.596663], [1.733534, 8.219376, 8.831473], [3.476511, 1.999576, 8.079849], [1.736179, 3.562986, 7.281183], [1.741921, 1.228606, 6.504593], [3.4817, 2.771759, 5.770357], [3.482374, 0.47338, 4.951924], [3.431854, 5.904008, 14.02214], [5.203974, 7.395332, 14.566344], [3.467451, 8.95373, 15.441164], [3.466222, 6.656731, 16.253343], [5.209254, 8.188924, 16.928337], [1.725882, 5.88348, 17.76539], [3.492841, 5.934017, 0.857991], [5.232468, 7.492558, 1.376385], [5.228726, 5.109984, 2.477937], [3.482718, 5.900647, 4.119924], [3.482417, 3.573672, 3.559478], [1.826508, 4.386076, 12.907372], [3.43765, 5.917263, 11.810312], [5.209415, 7.412158, 11.230523], [5.216384, 5.104287, 10.402207], [3.475364, 6.674512, 9.584404], [3.476456, 4.337591, 8.836825], [5.220545, 5.886438, 8.073741], [3.479625, 7.451493, 7.275902], [3.479413, 5.116351, 6.506293], [5.219874, 6.661201, 5.765608], [5.221004, 4.361985, 4.952809], [5.18251, 1.937661, 14.048974], [6.985741, 3.530017, 14.47734], [5.206748, 5.08943, 15.421455], [5.20494, 2.772372, 16.253975], [6.941047, 4.295977, 16.916999], [3.464116, 1.998255, 17.760884], [5.232596, 2.045683, 0.8482], [6.972483, 3.598749, 1.377934], [6.964985, 1.221904, 2.476238], [5.222108, 2.01159, 4.122209], [5.221174, 7.463621, 3.553102], [3.472505, 8.22995, 12.910476], [5.178793, 1.94495, 11.784698], [6.983277, 3.541564, 11.332706], [6.97117, 1.188348, 10.397217], [5.21469, 2.792817, 9.58511], [5.219203, 8.221113, 8.854948], [6.958378, 2.001074, 8.079318], [5.221235, 3.564022, 7.280939], [5.217621, 1.227636, 6.511226], [6.957509, 2.77254, 5.767592], [6.958912, 0.473123, 4.952083], [6.979, 5.913668, 14.010343], [1.733408, 7.440607, 14.583717], [6.963882, 8.94956, 15.428434], [6.94768, 6.653807, 16.253908], [1.723183, 8.186315, 16.951586], [5.205602, 5.886599, 17.767235], [6.970892, 5.933681, 0.857535], [1.756566, 7.496369, 1.385311], [1.748851, 5.109474, 2.479235], [6.962113, 5.900214, 4.121669], [6.960703, 3.573168, 3.554051], [5.129824, 4.567058, 12.910686], [6.984481, 5.923979, 11.822647], [1.739465, 7.456794, 11.217533], [1.727361, 5.09279, 10.401689], [6.95751, 6.674199, 9.58481], [6.952672, 4.32805, 8.864753], [1.735858, 5.884127, 8.07626], [6.954538, 7.452558, 7.275255], [6.957376, 5.116524, 6.506297], [1.741169, 6.660252, 5.767987], [1.741949, 4.360537, 4.954646], [6.103285, 3.071832, 12.909492]]}}, {"cell": "Σ5(210) tilt boundary with one N", "site": "interstitial, 6 neighbours at 1.80–1.95 Å and the next at 2.98", "energy_from_the_grain_eV": -0.549, "dft_version": "0.2.0", "k_mesh": [5, 4, 2], "energy_eV": -514759.779097507, "stress_GPa": [[0.7974, 0.0026, -0.1297], [0.0026, 1.4675, -0.0751], [-0.1297, -0.0751, -1.9232]], "total_site_moment_bohr_magnetons": 69.11, "start_made_by": "relaxation in the learned potential PET-OMat", "start_angstrom": {"symbols": ["Ni", "Ni", "Ni", "Ni", "Ni", "Ni", "Ni", "Ni", "Ni", "Ni", "Ni", "Ni", "Ni", "Ni", "Ni", "Ni", "Ni", "Ni", "Ni", "Ni", "Ni", "Ni", "Ni", "Ni", "Ni", "Ni", "Ni", "Ni", "Ni", "Ni", "Ni", "Ni", "Ni", "Ni", "Ni", "Ni", "Ni", "Ni", "Ni", "Ni", "Ni", "Ni", "Ni", "Ni", "Ni", "Ni", "Ni", "Ni", "Ni", "Ni", "Ni", "Ni", "Ni", "Ni", "Ni", "Ni", "Ni", "Ni", "Ni", "Ni", "Ni", "Ni", "Ni", "Ni", "Ni", "Ni", "Ni", "Ni", "Ni", "Ni", "Ni", "Ni", "Ni", "Ni", "Ni", "Ni", "Ni", "Ni", "Ni", "Ni", "Ni", "Ni", "Ni", "Ni", "Ni", "Ni", "Ni", "Ni", "N"], "cell": [[6.9568, 0.0, 0.0], [0.0, 7.777939, 0.0], [-0.028987, 1.490772, 17.769768]], "positions": [[1.727313, 1.973632, 13.99739], [3.46623, 3.535706, 14.53047], [1.727587, 5.075557, 15.391088], [1.725328, 2.770364, 16.207651], [3.463743, 4.305144, 16.9054], [6.941564, 1.993075, 17.717019], [1.751708, 2.050609, 0.79375], [3.490922, 3.600217, 1.365933], [3.48643, 1.209099, 2.424926], [1.832498, 1.997938, 4.110266], [1.794065, 7.405273, 3.541044], [6.948644, 8.2399, 12.906494], [1.734422, 1.995102, 11.824239], [3.474499, 3.556467, 11.263444], [3.475658, 1.207477, 10.434565], [1.735079, 2.796521, 9.613319], [1.736351, 8.225162, 8.891163], [3.477511, 2.009106, 8.112633], [1.738413, 3.569869, 7.300325], [1.764807, 1.222207, 6.574364], [3.479371, 2.783222, 5.78733], [3.480299, 0.452564, 4.994178], [3.465494, 5.865682, 14.003266], [5.205472, 7.42406, 14.533884], [3.464991, 8.962729, 15.386751], [3.464441, 6.664141, 16.215978], [5.20392, 8.194776, 16.904985], [1.73325, 5.893849, 17.731248], [3.490703, 5.938388, 0.821019], [5.225446, 7.502761, 1.354736], [5.216393, 5.135188, 2.454994], [3.481508, 5.889912, 4.161861], [3.481761, 3.613764, 3.546805], [1.731287, 4.351601, 12.908178], [3.47462, 5.878748, 11.830659], [5.213832, 7.445212, 11.270126], [5.216077, 5.094253, 10.433802], [3.476304, 6.681741, 9.626187], [3.476825, 4.338759, 8.880908], [5.218326, 5.89094, 8.113172], [3.478318, 7.448265, 7.32585], [3.47893, 5.12102, 6.552709], [5.211754, 6.669439, 5.803025], [5.196554, 4.401256, 4.978963], [5.203384, 1.973694, 13.997467], [6.944633, 3.534138, 14.528006], [5.202352, 5.075492, 15.391268], [5.203504, 2.770365, 16.207651], [6.942359, 4.302746, 16.894905], [3.463018, 1.997232, 17.722172], [5.229706, 2.050702, 0.793182], [6.969412, 3.627269, 1.322008], [6.967053, 1.18361, 2.39547], [5.132601, 1.998026, 4.111465], [5.166795, 7.405771, 3.540987], [3.470119, 8.240014, 12.907449], [5.215107, 1.995188, 11.824102], [6.952942, 3.558031, 11.262958], [6.954097, 1.208502, 10.430633], [5.217447, 2.796607, 9.613394], [5.217477, 8.225182, 8.891284], [6.955829, 2.004736, 8.098737], [5.217958, 3.569752, 7.300547], [5.192629, 1.222002, 6.574265], [6.957553, 2.78094, 5.784574], [6.958318, 0.403546, 5.0074], [6.94357, 5.86507, 14.007351], [1.726978, 7.423852, 14.533644], [6.943394, 8.958641, 15.380528], [6.942605, 6.66093, 16.223889], [1.723682, 8.194666, 16.904587], [5.192875, 5.893697, 17.731509], [6.968683, 5.94784, 0.826757], [1.756371, 7.502028, 1.354376], [1.756141, 5.135161, 2.454538], [6.959526, 5.93196, 4.147239], [6.960049, 3.695631, 3.514924], [5.209126, 4.351159, 12.908092], [6.953213, 5.879899, 11.833665], [1.735158, 7.44523, 11.269725], [1.735179, 5.09405, 10.433811], [6.954656, 6.68089, 9.627266], [6.955343, 4.337957, 8.872788], [1.736657, 5.89092, 8.113207], [6.956644, 7.452116, 7.324493], [6.957294, 5.124319, 6.530588], [1.747043, 6.669636, 5.803166], [1.76499, 4.401787, 4.978719], [0.003223, 1.971765, 4.047423]]}, "relaxed_by_dft_angstrom": {"symbols": ["Ni", "Ni", "Ni", "Ni", "Ni", "Ni", "Ni", "Ni", "Ni", "Ni", "Ni", "Ni", "Ni", "Ni", "Ni", "Ni", "Ni", "Ni", "Ni", "Ni", "Ni", "Ni", "Ni", "Ni", "Ni", "Ni", "Ni", "Ni", "Ni", "Ni", "Ni", "Ni", "Ni", "Ni", "Ni", "Ni", "Ni", "Ni", "Ni", "Ni", "Ni", "Ni", "Ni", "Ni", "Ni", "Ni", "Ni", "Ni", "Ni", "Ni", "Ni", "Ni", "Ni", "Ni", "Ni", "Ni", "Ni", "Ni", "Ni", "Ni", "Ni", "Ni", "Ni", "Ni", "Ni", "Ni", "Ni", "Ni", "Ni", "Ni", "Ni", "Ni", "Ni", "Ni", "Ni", "Ni", "Ni", "Ni", "Ni", "Ni", "Ni", "Ni", "Ni", "Ni", "Ni", "Ni", "Ni", "Ni", "N"], "cell": [[6.9568, 0.0, 0.0], [0.0, 7.777939, 0.0], [-0.028987, 1.490772, 17.769768]], "positions": [[1.727239, 1.97497, 13.998552], [3.466227, 3.53471, 14.529531], [1.726826, 5.074557, 15.39078], [1.724389, 2.769377, 16.209023], [3.463766, 4.304543, 16.905395], [6.941295, 1.989144, 17.717674], [1.75655, 2.050847, 0.789808], [3.491437, 3.595397, 1.369282], [3.486774, 1.201086, 2.421474], [1.840911, 2.001423, 4.115948], [1.794012, 7.408134, 3.542866], [6.948614, 8.241457, 12.90587], [1.734185, 1.994252, 11.825277], [3.474345, 3.554534, 11.266365], [3.475354, 1.206022, 10.435636], [1.734486, 2.795088, 9.614962], [1.73639, 8.225017, 8.89207], [3.477356, 2.006134, 8.112779], [1.740765, 3.571848, 7.302385], [1.762988, 1.22225, 6.574456], [3.479168, 2.786924, 5.792997], [3.48036, 0.453174, 4.997024], [3.465662, 5.865134, 14.004165], [5.205542, 7.422891, 14.530646], [3.465088, 8.961601, 15.385578], [3.464208, 6.661528, 16.216555], [5.203681, 8.191784, 16.902353], [1.731989, 5.89165, 17.733489], [3.490586, 5.936004, 0.820147], [5.222007, 7.496174, 1.35478], [5.213693, 5.13157, 2.454647], [3.481379, 5.89972, 4.154498], [3.481681, 3.621001, 3.554511], [1.730301, 4.352628, 12.908711], [3.474767, 5.878642, 11.831522], [5.213132, 7.443395, 11.272966], [5.215252, 5.091593, 10.434377], [3.476241, 6.681101, 9.626628], [3.476802, 4.337358, 8.879826], [5.218631, 5.891537, 8.114682], [3.47818, 7.448018, 7.327287], [3.478905, 5.126428, 6.552018], [5.211107, 6.67107, 5.804171], [5.197283, 4.407151, 4.981489], [5.204201, 1.974994, 13.998506], [6.94464, 3.533717, 14.528505], [5.20329, 5.07458, 15.390791], [5.204023, 2.76935, 16.208955], [6.942153, 4.300935, 16.898012], [3.462895, 1.993355, 17.719358], [5.225519, 2.050783, 0.789594], [6.969741, 3.62442, 1.328064], [6.966924, 1.180607, 2.358414], [5.122759, 2.001613, 4.118072], [5.167973, 7.408361, 3.543124], [3.47016, 8.241912, 12.907749], [5.215371, 1.994254, 11.825265], [6.952736, 3.556227, 11.265784], [6.953757, 1.205971, 10.432306], [5.218065, 2.795087, 9.614919], [5.217133, 8.224981, 8.892098], [6.955804, 2.004525, 8.101078], [5.215706, 3.57186, 7.302371], [5.194431, 1.222413, 6.574713], [6.958028, 2.783245, 5.787631], [6.958549, 0.420078, 5.005223], [6.944096, 5.865057, 14.00634], [1.726885, 7.422915, 14.530642], [6.943439, 8.956422, 15.379077], [6.94254, 6.659027, 16.223053], [1.72372, 8.191701, 16.90217], [5.193845, 5.891721, 17.733605], [6.968963, 5.946006, 0.827606], [1.760115, 7.496047, 1.354282], [1.759119, 5.130854, 2.454577], [6.959817, 5.945779, 4.148054], [6.960135, 3.704691, 3.525487], [5.210047, 4.352702, 12.908705], [6.953158, 5.879172, 11.832788], [1.735434, 7.443393, 11.272949], [1.735464, 5.091609, 10.434369], [6.954622, 6.680686, 9.627787], [6.955261, 4.337384, 8.870169], [1.736239, 5.891552, 8.114684], [6.956601, 7.450286, 7.325333], [6.957368, 5.127398, 6.528167], [1.747765, 6.670967, 5.804113], [1.764048, 4.40713, 4.981149], [0.003245, 1.968817, 4.01747]]}}, {"cell": "clean Σ9(221) tilt boundary", "dft_version": "0.2.0", "k_mesh": [5, 5, 2], "energy_eV": -561138.5082560682, "stress_GPa": [[1.4584, -0.0, 0.0], [-0.0, -0.1694, -0.0], [0.0, -0.0, -0.5328]], "total_site_moment_bohr_magnetons": 76.3, "start_made_by": "relaxation in the learned potential PET-OMat", "start_angstrom": {"symbols": ["Ni", "Ni", "Ni", "Ni", "Ni", "Ni", "Ni", "Ni", "Ni", "Ni", "Ni", "Ni", "Ni", "Ni", "Ni", "Ni", "Ni", "Ni", "Ni", "Ni", "Ni", "Ni", "Ni", "Ni", "Ni", "Ni", "Ni", "Ni", "Ni", "Ni", "Ni", "Ni", "Ni", "Ni", "Ni", "Ni", "Ni", "Ni", "Ni", "Ni", "Ni", "Ni", "Ni", "Ni", "Ni", "Ni", "Ni", "Ni", "Ni", "Ni", "Ni", "Ni", "Ni", "Ni", "Ni", "Ni", "Ni", "Ni", "Ni", "Ni", "Ni", "Ni", "Ni", "Ni", "Ni", "Ni", "Ni", "Ni", "Ni", "Ni", "Ni", "Ni", "Ni", "Ni", "Ni", "Ni", "Ni", "Ni", "Ni", "Ni", "Ni", "Ni", "Ni", "Ni", "Ni", "Ni", "Ni", "Ni", "Ni", "Ni", "Ni", "Ni", "Ni", "Ni", "Ni", "Ni"], "cell": [[7.378801, -0.0, -0.0], [0.0, 7.378801, -0.0], [0.0, 0.0, 19.057389]], "positions": [[3.07473, 4.954453, 14.376013], [4.304531, 1.265053, 15.427289], [3.07473, 3.251976, 15.909833], [4.304531, 5.379614, 16.408877], [3.07473, 7.372618, 17.054974], [4.304531, 2.057032, 17.678856], [3.07473, 4.133414, 18.191449], [4.304531, 6.157367, 18.790021], [0.61513, 0.814702, 0.331964], [1.84493, 2.904012, 0.885254], [0.61513, 4.940148, 1.484586], [1.84493, 6.964101, 2.083158], [0.61513, 1.661682, 2.595752], [1.84493, 3.724896, 3.219634], [0.61513, 5.717901, 3.86573], [1.84493, 0.466738, 4.364774], [1.84493, 6.941376, 13.893469], [3.07473, 1.690213, 13.394425], [1.84493, 3.683218, 12.748328], [3.07473, 5.746432, 12.124446], [1.84493, 0.444014, 11.611853], [3.07473, 2.467966, 11.013281], [1.84493, 4.504102, 10.413949], [3.07473, 6.593412, 9.860659], [1.84493, 1.250748, 9.261327], [3.07473, 3.2747, 8.662755], [1.84493, 5.351082, 8.150161], [3.07473, 0.035496, 7.526279], [1.84493, 2.0285, 6.880183], [3.07473, 4.156139, 6.381139], [1.84493, 6.143061, 5.898594], [3.07473, 2.453661, 4.847318], [5.534331, 4.954453, 14.376013], [6.764131, 1.265053, 15.427289], [5.534331, 3.251976, 15.909833], [6.764131, 5.379614, 16.408877], [5.534331, 7.372618, 17.054974], [6.764131, 2.057032, 17.678856], [5.534331, 4.133414, 18.191449], [6.764131, 6.157367, 18.790021], [3.07473, 0.814702, 0.331964], [4.304531, 2.904012, 0.885254], [3.07473, 4.940148, 1.484586], [4.304531, 6.964101, 2.083158], [3.07473, 1.661682, 2.595752], [4.304531, 3.724896, 3.219634], [3.07473, 5.717901, 3.86573], [4.304531, 0.466738, 4.364774], [4.304531, 6.941376, 13.893469], [5.534331, 1.690213, 13.394425], [4.304531, 3.683218, 12.748328], [5.534331, 5.746432, 12.124446], [4.304531, 0.444014, 11.611853], [5.534331, 2.467966, 11.013281], [4.304531, 4.504102, 10.413949], [5.534331, 6.593412, 9.860659], [4.304531, 1.250748, 9.261327], [5.534331, 3.2747, 8.662755], [4.304531, 5.351082, 8.150161], [5.534331, 0.035496, 7.526279], [4.304531, 2.0285, 6.880183], [5.534331, 4.156139, 6.381139], [4.304531, 6.143061, 5.898594], [5.534331, 2.453661, 4.847318], [0.61513, 4.954453, 14.376013], [1.84493, 1.265053, 15.427289], [0.61513, 3.251976, 15.909833], [1.84493, 5.379614, 16.408877], [0.61513, 7.372618, 17.054974], [1.84493, 2.057032, 17.678856], [0.61513, 4.133414, 18.191449], [1.84493, 6.157367, 18.790021], [5.534331, 0.814702, 0.331964], [6.764131, 2.904012, 0.885254], [5.534331, 4.940148, 1.484586], [6.764131, 6.964101, 2.083158], [5.534331, 1.661682, 2.595752], [6.764131, 3.724896, 3.219634], [5.534331, 5.717901, 3.86573], [6.764131, 0.466738, 4.364774], [6.764131, 6.941376, 13.893469], [0.61513, 1.690213, 13.394425], [6.764131, 3.683218, 12.748328], [0.61513, 5.746432, 12.124446], [6.764131, 0.444014, 11.611853], [0.61513, 2.467966, 11.013281], [6.764131, 4.504102, 10.413949], [0.61513, 6.593412, 9.860659], [6.764131, 1.250748, 9.261327], [0.61513, 3.2747, 8.662755], [6.764131, 5.351082, 8.150161], [0.61513, 0.035496, 7.526279], [6.764131, 2.0285, 6.880183], [0.61513, 4.156139, 6.381139], [6.764131, 6.143061, 5.898594], [0.61513, 2.453661, 4.847318]]}, "relaxed_by_dft_angstrom": {"symbols": ["Ni", "Ni", "Ni", "Ni", "Ni", "Ni", "Ni", "Ni", "Ni", "Ni", "Ni", "Ni", "Ni", "Ni", "Ni", "Ni", "Ni", "Ni", "Ni", "Ni", "Ni", "Ni", "Ni", "Ni", "Ni", "Ni", "Ni", "Ni", "Ni", "Ni", "Ni", "Ni", "Ni", "Ni", "Ni", "Ni", "Ni", "Ni", "Ni", "Ni", "Ni", "Ni", "Ni", "Ni", "Ni", "Ni", "Ni", "Ni", "Ni", "Ni", "Ni", "Ni", "Ni", "Ni", "Ni", "Ni", "Ni", "Ni", "Ni", "Ni", "Ni", "Ni", "Ni", "Ni", "Ni", "Ni", "Ni", "Ni", "Ni", "Ni", "Ni", "Ni", "Ni", "Ni", "Ni", "Ni", "Ni", "Ni", "Ni", "Ni", "Ni", "Ni", "Ni", "Ni", "Ni", "Ni", "Ni", "Ni", "Ni", "Ni", "Ni", "Ni", "Ni", "Ni", "Ni", "Ni"], "cell": [[7.378801, 0.0, 0.0], [0.0, 7.378801, 0.0], [0.0, 0.0, 19.057389]], "positions": [[3.07473, 4.957067, 14.374823], [4.304531, 1.267666, 15.428479], [3.07473, 3.258985, 15.918489], [4.304531, 5.375549, 16.419784], [3.07473, 7.376169, 17.06123], [4.304531, 2.056796, 17.678115], [3.07473, 4.130511, 18.196071], [4.304531, 6.160526, 18.795124], [0.61513, 0.817953, 0.330651], [1.84493, 2.90076, 0.886568], [0.61513, 4.936989, 1.479484], [1.84493, 6.967003, 2.078536], [0.61513, 1.661918, 2.596492], [1.84493, 3.721346, 3.213377], [0.61513, 5.721965, 3.854824], [1.84493, 0.459728, 4.356119], [1.84493, 6.948386, 13.884813], [3.07473, 1.686149, 13.383518], [1.84493, 3.686769, 12.742072], [3.07473, 5.746197, 12.125187], [1.84493, 0.441111, 11.607231], [3.07473, 2.471125, 11.008178], [1.84493, 4.507354, 10.415262], [3.07473, 6.590161, 9.859345], [1.84493, 1.247589, 9.266429], [3.07473, 3.277603, 8.667377], [1.84493, 5.351318, 8.149421], [3.07473, 0.031945, 7.532536], [1.84493, 2.032565, 6.891089], [3.07473, 4.149129, 6.389794], [1.84493, 6.140448, 5.899784], [3.07473, 2.451047, 4.846129], [5.534331, 4.957067, 14.374823], [6.764131, 1.267666, 15.428479], [5.534331, 3.258985, 15.918489], [6.764131, 5.375549, 16.419784], [5.534331, 7.376169, 17.06123], [6.764131, 2.056796, 17.678115], [5.534331, 4.130511, 18.196071], [6.764131, 6.160526, 18.795124], [3.07473, 0.817953, 0.330651], [4.304531, 2.90076, 0.886568], [3.07473, 4.936989, 1.479484], [4.304531, 6.967003, 2.078536], [3.07473, 1.661918, 2.596492], [4.304531, 3.721346, 3.213377], [3.07473, 5.721965, 3.854824], [4.304531, 0.459728, 4.356119], [4.304531, 6.948386, 13.884813], [5.534331, 1.686149, 13.383518], [4.304531, 3.686769, 12.742072], [5.534331, 5.746197, 12.125187], [4.304531, 0.441111, 11.607231], [5.534331, 2.471125, 11.008178], [4.304531, 4.507354, 10.415262], [5.534331, 6.590161, 9.859345], [4.304531, 1.247589, 9.266429], [5.534331, 3.277603, 8.667377], [4.304531, 5.351318, 8.149421], [5.534331, 0.031945, 7.532536], [4.304531, 2.032565, 6.891089], [5.534331, 4.149129, 6.389794], [4.304531, 6.140448, 5.899784], [5.534331, 2.451047, 4.846129], [0.61513, 4.957067, 14.374823], [1.84493, 1.267666, 15.428479], [0.61513, 3.258985, 15.918489], [1.84493, 5.375549, 16.419784], [0.61513, 7.376169, 17.06123], [1.84493, 2.056796, 17.678115], [0.61513, 4.130511, 18.196071], [1.84493, 6.160526, 18.795124], [5.534331, 0.817953, 0.330651], [6.764131, 2.90076, 0.886568], [5.534331, 4.936989, 1.479484], [6.764131, 6.967003, 2.078536], [5.534331, 1.661918, 2.596492], [6.764131, 3.721346, 3.213377], [5.534331, 5.721965, 3.854824], [6.764131, 0.459728, 4.356119], [6.764131, 6.948386, 13.884813], [0.61513, 1.686149, 13.383518], [6.764131, 3.686769, 12.742072], [0.61513, 5.746197, 12.125187], [6.764131, 0.441111, 11.607231], [0.61513, 2.471125, 11.008178], [6.764131, 4.507354, 10.415262], [0.61513, 6.590161, 9.859345], [6.764131, 1.247589, 9.266429], [0.61513, 3.277603, 8.667377], [6.764131, 5.351318, 8.149421], [0.61513, 0.031945, 7.532536], [6.764131, 2.032565, 6.891089], [0.61513, 4.149129, 6.389794], [6.764131, 6.140448, 5.899784], [0.61513, 2.451047, 4.846129]]}}, {"cell": "Σ9(221) tilt boundary with one N", "site": "interstitial, with like sites only 2.46 Å apart, 6 neighbours at 1.90–1.95 Å and the next at 2.68", "energy_from_the_grain_eV": -0.657, "dft_version": "0.2.0", "k_mesh": [5, 5, 2], "energy_eV": -561522.9380435357, "stress_GPa": [[0.5512, -0.0, -0.0], [-0.0, -1.1921, 0.3264], [-0.0, 0.3264, -1.3043]], "total_site_moment_bohr_magnetons": 75.01, "start_made_by": "relaxation in the learned potential PET-OMat", "start_angstrom": {"symbols": ["Ni", "Ni", "Ni", "Ni", "Ni", "Ni", "Ni", "Ni", "Ni", "Ni", "Ni", "Ni", "Ni", "Ni", "Ni", "Ni", "Ni", "Ni", "Ni", "Ni", "Ni", "Ni", "Ni", "Ni", "Ni", "Ni", "Ni", "Ni", "Ni", "Ni", "Ni", "Ni", "Ni", "Ni", "Ni", "Ni", "Ni", "Ni", "Ni", "Ni", "Ni", "Ni", "Ni", "Ni", "Ni", "Ni", "Ni", "Ni", "Ni", "Ni", "Ni", "Ni", "Ni", "Ni", "Ni", "Ni", "Ni", "Ni", "Ni", "Ni", "Ni", "Ni", "Ni", "Ni", "Ni", "Ni", "Ni", "Ni", "Ni", "Ni", "Ni", "Ni", "Ni", "Ni", "Ni", "Ni", "Ni", "Ni", "Ni", "Ni", "Ni", "Ni", "Ni", "Ni", "Ni", "Ni", "Ni", "Ni", "Ni", "Ni", "Ni", "Ni", "Ni", "Ni", "Ni", "Ni", "N"], "cell": [[7.378801, 0.0, 0.0], [0.0, 7.378801, 0.0], [0.0, 0.0, 19.057389]], "positions": [[3.075204, 4.941486, 14.374009], [4.304833, 1.298287, 15.421229], [3.075204, 3.279617, 15.934274], [4.304892, 5.408469, 16.409444], [3.075204, 7.410203, 17.051533], [4.304654, 2.083174, 17.679496], [3.075204, 4.164905, 18.191409], [4.30434, 6.202536, 18.779665], [0.617943, 0.852282, 0.331154], [1.843471, 2.933963, 0.88077], [0.615529, 4.991081, 1.448213], [1.848164, 7.019114, 2.090185], [0.619129, 1.688842, 2.610015], [1.83381, 3.775708, 3.16857], [0.609376, 5.782006, 3.807288], [1.846442, 0.493733, 4.469902], [1.84525, 6.936302, 13.911107], [3.075204, 1.655503, 13.375775], [1.845184, 3.658493, 12.752435], [3.075204, 5.725401, 12.142076], [1.847195, 0.407523, 11.612285], [3.075204, 2.433923, 11.019224], [1.844298, 4.478603, 10.440912], [3.075204, 6.562179, 9.858681], [1.846088, 1.195558, 9.266587], [3.075204, 3.236055, 8.714711], [1.84173, 5.323592, 8.187275], [3.075204, -0.037202, 7.442772], [1.812865, 2.000898, 6.888848], [3.075204, 4.138044, 6.507272], [1.808881, 5.999014, 5.869329], [3.075204, 2.616064, 4.814309], [5.534709, 4.939613, 14.37544], [6.764605, 1.299309, 15.421758], [5.534845, 3.278776, 15.93601], [6.764605, 5.408991, 16.407541], [5.534355, 7.40996, 17.050316], [6.764605, 2.082043, 17.680761], [5.534966, 4.164297, 18.191199], [6.764605, 6.203522, 18.775687], [3.075204, 0.850283, 0.332504], [4.306938, 2.933963, 0.88077], [3.075204, 4.988106, 1.45359], [4.302245, 7.019114, 2.090185], [3.075204, 1.701597, 2.589962], [4.316599, 3.775708, 3.16857], [3.075204, 5.751089, 3.823605], [4.303967, 0.493733, 4.469902], [4.305159, 6.936302, 13.911107], [5.534358, 1.656092, 13.376145], [4.305225, 3.658493, 12.752435], [5.533982, 5.72623, 12.145144], [4.303214, 0.407523, 11.612285], [5.533846, 2.433485, 11.01338], [4.30611, 4.478603, 10.440912], [5.536008, 6.558421, 9.878676], [4.30432, 1.195558, 9.266587], [5.536647, 3.229844, 8.700899], [4.308679, 5.323592, 8.187275], [5.555095, -0.042688, 7.536798], [4.337544, 2.000898, 6.888848], [5.546979, 4.094217, 6.476641], [4.341528, 5.999014, 5.869329], [5.572018, 2.545984, 4.815175], [0.615699, 4.939613, 14.37544], [1.845576, 1.298287, 15.421229], [0.615564, 3.278776, 15.93601], [1.845516, 5.408469, 16.409444], [0.616054, 7.40996, 17.050316], [1.845755, 2.083174, 17.679496], [0.615443, 4.164297, 18.191199], [1.846069, 6.202536, 18.779665], [5.532466, 0.852282, 0.331154], [6.764605, 2.931549, 0.882088], [5.53488, 4.991081, 1.448213], [6.764605, 7.018381, 2.067906], [5.531279, 1.688842, 2.610015], [6.764605, 3.780403, 3.166446], [5.541033, 5.782006, 3.807288], [6.764605, 0.493698, 4.397367], [6.764605, 6.935314, 13.916018], [0.616051, 1.656092, 13.376145], [6.764605, 3.656928, 12.750406], [0.616427, 5.72623, 12.145144], [6.764605, 0.410135, 11.619318], [0.616562, 2.433485, 11.01338], [6.764605, 4.481064, 10.446625], [0.614401, 6.558421, 9.878676], [6.764605, 1.201707, 9.265669], [0.613762, 3.229844, 8.700899], [6.764605, 5.312856, 8.182812], [0.595314, -0.042688, 7.536798], [6.764605, 1.973139, 6.880562], [0.603429, 4.094217, 6.476641], [6.764605, 6.068932, 5.875745], [0.57839, 2.545984, 4.815175], [3.075204, 1.039122, 5.847256]]}, "relaxed_by_dft_angstrom": {"symbols": ["Ni", "Ni", "Ni", "Ni", "Ni", "Ni", "Ni", "Ni", "Ni", "Ni", "Ni", "Ni", "Ni", "Ni", "Ni", "Ni", "Ni", "Ni", "Ni", "Ni", "Ni", "Ni", "Ni", "Ni", "Ni", "Ni", "Ni", "Ni", "Ni", "Ni", "Ni", "Ni", "Ni", "Ni", "Ni", "Ni", "Ni", "Ni", "Ni", "Ni", "Ni", "Ni", "Ni", "Ni", "Ni", "Ni", "Ni", "Ni", "Ni", "Ni", "Ni", "Ni", "Ni", "Ni", "Ni", "Ni", "Ni", "Ni", "Ni", "Ni", "Ni", "Ni", "Ni", "Ni", "Ni", "Ni", "Ni", "Ni", "Ni", "Ni", "Ni", "Ni", "Ni", "Ni", "Ni", "Ni", "Ni", "Ni", "Ni", "Ni", "Ni", "Ni", "Ni", "Ni", "Ni", "Ni", "Ni", "Ni", "Ni", "Ni", "Ni", "Ni", "Ni", "Ni", "Ni", "Ni", "N"], "cell": [[7.378801, 0.0, 0.0], [0.0, 7.378801, 0.0], [0.0, 0.0, 19.057389]], "positions": [[3.075204, 4.944348, 14.376757], [4.305325, 1.292835, 15.423141], [3.075204, 3.276768, 15.929453], [4.305124, 5.406812, 16.412076], [3.075204, 7.408801, 17.054553], [4.304869, 2.084077, 17.678679], [3.075204, 4.162339, 18.19157], [4.304319, 6.196038, 18.783597], [0.617575, 0.851047, 0.329146], [1.841886, 2.934803, 0.879747], [0.61477, 4.983061, 1.455958], [1.847908, 7.009895, 2.082078], [0.618456, 1.687587, 2.600791], [1.833547, 3.770438, 3.179837], [0.611857, 5.773446, 3.81789], [1.849403, 0.490843, 4.433925], [1.846016, 6.936026, 13.904546], [3.075204, 1.65606, 13.377074], [1.845684, 3.659804, 12.756025], [3.075204, 5.722582, 12.141102], [1.847397, 0.4098, 11.613298], [3.075204, 2.437813, 11.020865], [1.844049, 4.475992, 10.438325], [3.075204, 6.559983, 9.861477], [1.84661, 1.203328, 9.273819], [3.075204, 3.241028, 8.704646], [1.840911, 5.319806, 8.187127], [3.075204, -0.03162, 7.469698], [1.811927, 2.010834, 6.897601], [3.075204, 4.155512, 6.470944], [1.80425, 6.03299, 5.88283], [3.075204, 2.601152, 4.81614], [5.53504, 4.943813, 14.376859], [6.764605, 1.293788, 15.424861], [5.534784, 3.276917, 15.930196], [6.764605, 5.409216, 16.40767], [5.533944, 7.408, 17.055085], [6.764605, 2.083694, 17.679943], [5.535487, 4.162391, 18.190485], [6.764605, 6.198692, 18.781158], [3.075204, 0.848828, 0.327249], [4.308523, 2.934803, 0.879747], [3.075204, 4.978762, 1.460637], [4.302501, 7.009895, 2.082078], [3.075204, 1.702955, 2.578535], [4.316862, 3.770438, 3.179837], [3.075204, 5.747972, 3.831685], [4.301005, 0.490843, 4.433925], [4.304393, 6.936026, 13.904546], [5.534523, 1.65761, 13.379644], [4.304725, 3.659804, 12.756025], [5.533955, 5.72403, 12.142267], [4.303012, 0.4098, 11.613298], [5.533656, 2.437315, 11.017142], [4.30636, 4.475992, 10.438325], [5.535244, 6.559611, 9.879003], [4.303799, 1.203328, 9.273819], [5.536342, 3.235693, 8.694524], [4.309498, 5.319806, 8.187127], [5.560831, -0.035096, 7.548945], [4.338482, 2.010834, 6.897601], [5.542863, 4.104337, 6.452578], [4.346158, 6.03299, 5.88283], [5.569677, 2.525113, 4.817996], [0.615369, 4.943813, 14.376859], [1.845084, 1.292835, 15.423141], [0.615625, 3.276917, 15.930196], [1.845285, 5.406812, 16.412076], [0.616465, 7.408, 17.055085], [1.845539, 2.084077, 17.678679], [0.614921, 4.162391, 18.190485], [1.846089, 6.196038, 18.783597], [5.532834, 0.851047, 0.329146], [6.764605, 2.932341, 0.884006], [5.535639, 4.983061, 1.455958], [6.764605, 7.012012, 2.072885], [5.531952, 1.687587, 2.600791], [6.764605, 3.777968, 3.180372], [5.538552, 5.773446, 3.81789], [6.764605, 0.489746, 4.382336], [6.764605, 6.936283, 13.910467], [0.615886, 1.65761, 13.379644], [6.764605, 3.658706, 12.751604], [0.616453, 5.72403, 12.142267], [6.764605, 0.412961, 11.619914], [0.616753, 2.437315, 11.017142], [6.764605, 4.480112, 10.443212], [0.615165, 6.559611, 9.879003], [6.764605, 1.212308, 9.269014], [0.614066, 3.235693, 8.694524], [6.764605, 5.311381, 8.178518], [0.589578, -0.035096, 7.548945], [6.764605, 1.983932, 6.883111], [0.607545, 4.104337, 6.452578], [6.764605, 6.082449, 5.881569], [0.580732, 2.525113, 4.817996], [3.075204, 1.013896, 5.85739]]}}, {"cell": "Σ9(221) tilt boundary with one N", "site": "interstitial, with like sites only 2.46 Å apart, 5 neighbours at 1.81–1.86 Å and the next at 2.88", "energy_from_the_grain_eV": -0.615, "dft_version": "0.2.0", "k_mesh": [5, 5, 2], "energy_eV": -561522.8874452885, "stress_GPa": [[0.2126, -0.0, -0.0], [-0.0, -1.5046, -0.2267], [-0.0, -0.2267, -1.724]], "total_site_moment_bohr_magnetons": 74.4, "start_made_by": "relaxation in the learned potential PET-OMat", "start_angstrom": {"symbols": ["Ni", "Ni", "Ni", "Ni", "Ni", "Ni", "Ni", "Ni", "Ni", "Ni", "Ni", "Ni", "Ni", "Ni", "Ni", "Ni", "Ni", "Ni", "Ni", "Ni", "Ni", "Ni", "Ni", "Ni", "Ni", "Ni", "Ni", "Ni", "Ni", "Ni", "Ni", "Ni", "Ni", "Ni", "Ni", "Ni", "Ni", "Ni", "Ni", "Ni", "Ni", "Ni", "Ni", "Ni", "Ni", "Ni", "Ni", "Ni", "Ni", "Ni", "Ni", "Ni", "Ni", "Ni", "Ni", "Ni", "Ni", "Ni", "Ni", "Ni", "Ni", "Ni", "Ni", "Ni", "Ni", "Ni", "Ni", "Ni", "Ni", "Ni", "Ni", "Ni", "Ni", "Ni", "Ni", "Ni", "Ni", "Ni", "Ni", "Ni", "Ni", "Ni", "Ni", "Ni", "Ni", "Ni", "Ni", "Ni", "Ni", "Ni", "Ni", "Ni", "Ni", "Ni", "Ni", "Ni", "N"], "cell": [[7.378801, 0.0, 0.0], [0.0, 7.378801, 0.0], [0.0, 0.0, 19.057389]], "positions": [[3.078392, 4.984832, 14.385888], [4.30915, 1.264672, 15.43253], [3.078392, 3.256084, 15.898528], [4.308773, 5.359773, 16.427421], [3.078392, 7.36068, 17.048915], [4.308791, 2.04649, 17.663155], [3.078392, 4.108364, 18.185643], [4.31181, 6.140813, 18.781958], [0.617909, 0.806523, 0.314236], [1.849469, 2.879148, 0.876761], [0.616732, 4.909252, 1.480234], [1.842719, 6.936813, 2.042836], [0.61396, 1.647119, 2.582957], [1.817493, 3.683087, 3.228496], [0.589494, 5.715462, 3.858834], [1.827176, 0.426641, 4.282813], [1.848848, 6.966646, 13.886008], [3.078392, 1.713137, 13.39991], [1.848605, 3.714129, 12.761098], [3.078392, 5.770128, 12.13519], [1.849022, 0.467875, 11.623302], [3.078392, 2.502513, 11.034522], [1.850301, 4.535409, 10.430557], [3.078392, 6.615818, 9.873725], [1.849828, 1.284105, 9.30217], [3.078392, 3.320579, 8.676804], [1.851543, 5.377153, 8.156461], [3.078392, 0.068975, 7.567087], [1.83552, 2.069029, 6.957369], [3.078392, 4.199665, 6.339455], [1.819618, 6.232676, 5.931802], [3.078392, 2.298829, 4.910001], [5.53846, 4.983891, 14.388371], [6.767793, 1.266317, 15.434533], [5.538548, 3.2568, 15.904005], [6.767793, 5.360062, 16.431969], [5.538984, 7.362224, 17.054912], [6.767793, 2.049384, 17.669789], [5.537823, 4.111813, 18.19434], [6.767793, 6.14153, 18.792458], [3.078392, 0.79913, 0.302467], [4.307315, 2.879148, 0.876761], [3.078392, 4.9141, 1.436562], [4.314065, 6.936813, 2.042836], [3.078392, 1.604698, 2.552296], [4.339291, 3.683087, 3.228496], [3.078392, 5.757886, 3.854641], [4.329608, 0.426641, 4.282813], [4.307936, 6.966646, 13.886008], [5.538067, 1.712076, 13.399994], [4.308179, 3.714129, 12.761098], [5.537356, 5.769721, 12.138637], [4.307762, 0.467875, 11.623302], [5.537841, 2.503009, 11.0344], [4.306484, 4.535409, 10.430557], [5.537073, 6.615605, 9.879697], [4.306956, 1.284105, 9.30217], [5.538119, 3.316823, 8.696803], [4.305242, 5.377153, 8.156461], [5.54261, 0.067909, 7.574999], [4.321265, 2.069029, 6.957369], [5.554917, 4.172931, 6.398026], [4.337167, 6.232676, 5.931802], [5.567387, 2.385436, 4.890689], [0.618325, 4.983891, 14.388371], [1.847634, 1.264672, 15.43253], [0.618236, 3.2568, 15.904005], [1.848012, 5.359773, 16.427421], [0.6178, 7.362224, 17.054912], [1.847993, 2.04649, 17.663155], [0.618961, 4.111813, 18.19434], [1.844975, 6.140813, 18.781958], [5.538876, 0.806523, 0.314236], [6.767793, 2.884222, 0.881775], [5.540052, 4.909252, 1.480234], [6.767793, 6.948219, 2.053548], [5.542825, 1.647119, 2.582957], [6.767793, 3.688741, 3.2296], [5.567291, 5.715462, 3.858834], [6.767793, 0.423798, 4.315182], [6.767793, 6.967162, 13.887744], [0.618718, 1.712076, 13.399994], [6.767793, 3.713214, 12.762872], [0.619428, 5.769721, 12.138637], [6.767793, 0.467686, 11.624833], [0.618944, 2.503009, 11.0344], [6.767793, 4.537157, 10.437489], [0.619711, 6.615605, 9.879697], [6.767793, 1.281655, 9.302137], [0.618666, 3.316823, 8.696803], [6.767793, 5.382801, 8.16888], [0.614174, 0.067909, 7.574999], [6.767793, 2.072566, 6.952232], [0.601868, 4.172931, 6.398026], [6.767793, 6.18049, 5.926186], [0.589397, 2.385436, 4.890689], [3.078392, 4.058184, 4.495365]]}, "relaxed_by_dft_angstrom": {"symbols": ["Ni", "Ni", "Ni", "Ni", "Ni", "Ni", "Ni", "Ni", "Ni", "Ni", "Ni", "Ni", "Ni", "Ni", "Ni", "Ni", "Ni", "Ni", "Ni", "Ni", "Ni", "Ni", "Ni", "Ni", "Ni", "Ni", "Ni", "Ni", "Ni", "Ni", "Ni", "Ni", "Ni", "Ni", "Ni", "Ni", "Ni", "Ni", "Ni", "Ni", "Ni", "Ni", "Ni", "Ni", "Ni", "Ni", "Ni", "Ni", "Ni", "Ni", "Ni", "Ni", "Ni", "Ni", "Ni", "Ni", "Ni", "Ni", "Ni", "Ni", "Ni", "Ni", "Ni", "Ni", "Ni", "Ni", "Ni", "Ni", "Ni", "Ni", "Ni", "Ni", "Ni", "Ni", "Ni", "Ni", "Ni", "Ni", "Ni", "Ni", "Ni", "Ni", "Ni", "Ni", "Ni", "Ni", "Ni", "Ni", "Ni", "Ni", "Ni", "Ni", "Ni", "Ni", "Ni", "Ni", "N"], "cell": [[7.378801, 0.0, 0.0], [0.0, 7.378801, 0.0], [0.0, 0.0, 19.057389]], "positions": [[3.078392, 4.982625, 14.384904], [4.309823, 1.266225, 15.431764], [3.078392, 3.255677, 15.901006], [4.309097, 5.359272, 16.426641], [3.078392, 7.360228, 17.046341], [4.307949, 2.044744, 17.663696], [3.078392, 4.109814, 18.183444], [4.312118, 6.143225, 18.780282], [0.618652, 0.80705, 0.314733], [1.849842, 2.878649, 0.873496], [0.61625, 4.91183, 1.476732], [1.842823, 6.939886, 2.043454], [0.61531, 1.646745, 2.584128], [1.815173, 3.690651, 3.22583], [0.586169, 5.720646, 3.853748], [1.824927, 0.430096, 4.296142], [1.849131, 6.965277, 13.890092], [3.078392, 1.712533, 13.398609], [1.848732, 3.713504, 12.759953], [3.078392, 5.771019, 12.135808], [1.848462, 0.467184, 11.624416], [3.078392, 2.499034, 11.033307], [1.850262, 4.534789, 10.432644], [3.078392, 6.616408, 9.875], [1.848336, 1.278789, 9.298772], [3.078392, 3.312569, 8.684915], [1.849257, 5.377438, 8.163719], [3.078392, 0.063173, 7.562201], [1.838334, 2.069137, 6.952601], [3.078392, 4.200112, 6.354229], [1.819951, 6.221294, 5.929757], [3.078392, 2.307783, 4.905582], [5.538031, 4.981733, 14.387483], [6.767793, 1.269037, 15.43357], [5.538152, 3.256612, 15.906605], [6.767793, 5.360773, 16.429301], [5.539689, 7.363053, 17.054335], [6.767793, 2.047966, 17.670212], [5.53742, 4.113034, 18.193901], [6.767793, 6.142162, 18.792612], [3.078392, 0.796984, 0.303434], [4.306943, 2.878649, 0.873496], [3.078392, 4.915847, 1.431274], [4.313961, 6.939886, 2.043454], [3.078392, 1.602925, 2.551351], [4.341611, 3.690651, 3.22583], [3.078392, 5.76267, 3.845849], [4.331857, 0.430096, 4.296142], [4.307654, 6.965277, 13.890092], [5.538242, 1.712016, 13.400129], [4.308052, 3.713504, 12.759953], [5.537499, 5.77141, 12.139711], [4.308323, 0.467184, 11.624416], [5.537699, 2.500591, 11.034145], [4.306522, 4.534789, 10.432644], [5.537491, 6.616717, 9.879449], [4.308449, 1.278789, 9.298772], [5.53671, 3.311899, 8.698379], [4.307527, 5.377438, 8.163719], [5.540066, 0.066552, 7.567186], [4.31845, 2.069137, 6.952601], [5.55749, 4.169254, 6.412313], [4.336833, 6.221294, 5.929757], [5.569242, 2.393034, 4.884036], [0.618754, 4.981733, 14.387483], [1.846962, 1.266225, 15.431764], [0.618633, 3.256612, 15.906605], [1.847688, 5.359272, 16.426641], [0.617095, 7.363053, 17.054335], [1.848836, 2.044744, 17.663696], [0.619364, 4.113034, 18.193901], [1.844667, 6.143225, 18.780282], [5.538133, 0.80705, 0.314733], [6.767793, 2.883928, 0.882806], [5.540535, 4.91183, 1.476732], [6.767793, 6.954973, 2.052449], [5.541475, 1.646745, 2.584128], [6.767793, 3.691363, 3.21966], [5.570616, 5.720646, 3.853748], [6.767793, 0.424509, 4.323918], [6.767793, 6.966095, 13.892429], [0.618543, 1.712016, 13.400129], [6.767793, 3.712878, 12.761951], [0.619286, 5.77141, 12.139711], [6.767793, 0.467313, 11.624729], [0.619085, 2.500591, 11.034145], [6.767793, 4.536099, 10.438577], [0.619294, 6.616717, 9.879449], [6.767793, 1.278813, 9.298027], [0.620075, 3.311899, 8.698379], [6.767793, 5.383153, 8.173761], [0.616718, 0.066552, 7.567186], [6.767793, 2.06857, 6.945981], [0.599295, 4.169254, 6.412313], [6.767793, 6.171029, 5.92425], [0.587543, 2.393034, 4.884036], [3.078392, 4.067976, 4.497938]]}}, {"cell": "Σ9(221) tilt boundary with one N", "site": "interstitial, with like sites only 2.46 Å apart, 5 neighbours at 1.78–1.82 Å and the next at 2.51", "energy_from_the_grain_eV": -0.58, "dft_version": "0.2.0", "k_mesh": [5, 5, 2], "energy_eV": -561522.828180914, "stress_GPa": [[-0.1149, -0.0, -0.0], [-0.0, -1.6985, -0.3167], [-0.0, -0.3167, -2.4248]], "total_site_moment_bohr_magnetons": 74.24, "start_made_by": "relaxation in the learned potential PET-OMat", "start_angstrom": {"symbols": ["Ni", "Ni", "Ni", "Ni", "Ni", "Ni", "Ni", "Ni", "Ni", "Ni", "Ni", "Ni", "Ni", "Ni", "Ni", "Ni", "Ni", "Ni", "Ni", "Ni", "Ni", "Ni", "Ni", "Ni", "Ni", "Ni", "Ni", "Ni", "Ni", "Ni", "Ni", "Ni", "Ni", "Ni", "Ni", "Ni", "Ni", "Ni", "Ni", "Ni", "Ni", "Ni", "Ni", "Ni", "Ni", "Ni", "Ni", "Ni", "Ni", "Ni", "Ni", "Ni", "Ni", "Ni", "Ni", "Ni", "Ni", "Ni", "Ni", "Ni", "Ni", "Ni", "Ni", "Ni", "Ni", "Ni", "Ni", "Ni", "Ni", "Ni", "Ni", "Ni", "Ni", "Ni", "Ni", "Ni", "Ni", "Ni", "Ni", "Ni", "Ni", "Ni", "Ni", "Ni", "Ni", "Ni", "Ni", "Ni", "Ni", "Ni", "Ni", "Ni", "Ni", "Ni", "Ni", "Ni", "N"], "cell": [[7.378801, 0.0, 0.0], [0.0, 7.378801, 0.0], [0.0, 0.0, 19.057389]], "positions": [[3.073714, 4.975699, 14.389652], [4.305004, 1.267462, 15.432905], [3.07493, 3.254874, 15.902926], [4.305004, 5.363805, 16.422299], [3.07472, 7.363205, 17.047192], [4.305004, 2.047041, 17.662575], [3.074577, 4.115803, 18.180847], [4.305004, 6.141777, 18.775942], [0.615604, 0.802311, 0.314349], [1.84434, 2.886551, 0.863406], [0.615604, 4.918159, 1.464229], [1.841915, 6.93766, 2.052918], [0.615604, 1.652834, 2.572156], [1.836873, 3.705807, 3.18079], [0.615604, 5.67325, 3.878144], [1.829768, 0.422291, 4.281998], [1.845244, 6.960358, 13.899401], [3.074722, 1.705505, 13.404702], [1.844666, 3.704944, 12.767025], [3.074462, 5.762543, 12.149179], [1.846172, 0.462116, 11.636892], [3.076079, 2.492196, 11.04402], [1.843179, 4.529278, 10.442976], [3.072047, 6.607291, 9.896265], [1.845508, 1.275877, 9.30828], [3.070269, 3.305194, 8.716422], [1.836581, 5.376103, 8.178403], [3.064858, 0.042218, 7.596038], [1.814493, 2.044782, 6.943876], [3.017631, 4.234986, 6.407089], [1.832734, 6.224627, 5.922839], [2.997344, 2.393586, 4.804114], [5.536295, 4.975699, 14.389652], [6.765486, 1.267728, 15.434251], [5.535079, 3.254874, 15.902926], [6.765131, 5.36482, 16.425067], [5.535289, 7.363205, 17.047192], [6.765532, 2.047753, 17.665877], [5.535432, 4.115803, 18.180847], [6.764737, 6.143598, 18.782705], [3.074633, 0.799186, 0.30296], [4.305004, 2.883471, 0.857049], [3.073935, 4.915386, 1.460694], [4.305004, 6.933078, 2.037637], [3.071486, 1.637433, 2.545613], [4.305004, 3.702461, 3.156166], [3.07109, 5.71029, 3.853385], [4.305004, 0.417706, 4.249642], [4.305004, 6.957521, 13.902246], [5.535287, 1.705505, 13.404702], [4.305004, 3.704999, 12.77015], [5.535547, 5.762543, 12.149179], [4.305004, 0.456945, 11.64213], [5.53393, 2.492196, 11.04402], [4.305004, 4.526723, 10.448693], [5.537962, 6.607291, 9.896265], [4.305004, 1.26621, 9.320485], [5.53974, 3.305194, 8.716422], [4.305004, 5.383564, 8.192039], [5.545151, 0.042218, 7.596038], [4.305004, 1.997931, 6.975547], [5.592378, 4.234986, 6.407089], [4.305004, 6.25578, 5.920104], [5.612665, 2.393586, 4.804114], [0.615604, 4.976682, 14.389371], [1.844523, 1.267728, 15.434251], [0.615604, 3.256208, 15.90438], [1.844878, 5.36482, 16.425067], [0.615604, 7.364571, 17.051891], [1.844477, 2.047753, 17.665877], [0.615604, 4.116998, 18.183292], [1.845272, 6.143598, 18.782705], [5.535376, 0.799186, 0.30296], [6.765669, 2.886551, 0.863406], [5.536074, 4.915386, 1.460694], [6.768094, 6.93766, 2.052918], [5.538523, 1.637433, 2.545613], [6.773136, 3.705807, 3.18079], [5.538919, 5.71029, 3.853385], [6.780241, 0.422291, 4.281998], [6.764765, 6.960358, 13.899401], [0.615604, 1.706377, 13.403906], [6.765343, 3.704944, 12.767025], [0.615604, 5.763177, 12.147626], [6.763837, 0.462116, 11.636892], [0.615604, 2.494911, 11.036759], [6.76683, 4.529278, 10.442976], [0.615604, 6.616635, 9.900771], [6.764501, 1.275877, 9.30828], [0.615604, 3.306497, 8.68909], [6.773428, 5.376103, 8.178403], [0.615604, 0.051032, 7.590864], [6.795516, 2.044782, 6.943876], [0.615604, 4.182382, 6.381239], [6.777275, 6.224627, 5.922839], [0.615604, 2.426003, 4.85382], [4.305004, 3.241977, 5.66559]]}, "relaxed_by_dft_angstrom": {"symbols": ["Ni", "Ni", "Ni", "Ni", "Ni", "Ni", "Ni", "Ni", "Ni", "Ni", "Ni", "Ni", "Ni", "Ni", "Ni", "Ni", "Ni", "Ni", "Ni", "Ni", "Ni", "Ni", "Ni", "Ni", "Ni", "Ni", "Ni", "Ni", "Ni", "Ni", "Ni", "Ni", "Ni", "Ni", "Ni", "Ni", "Ni", "Ni", "Ni", "Ni", "Ni", "Ni", "Ni", "Ni", "Ni", "Ni", "Ni", "Ni", "Ni", "Ni", "Ni", "Ni", "Ni", "Ni", "Ni", "Ni", "Ni", "Ni", "Ni", "Ni", "Ni", "Ni", "Ni", "Ni", "Ni", "Ni", "Ni", "Ni", "Ni", "Ni", "Ni", "Ni", "Ni", "Ni", "Ni", "Ni", "Ni", "Ni", "Ni", "Ni", "Ni", "Ni", "Ni", "Ni", "Ni", "Ni", "Ni", "Ni", "Ni", "Ni", "Ni", "Ni", "Ni", "Ni", "Ni", "Ni", "N"], "cell": [[7.378801, 0.0, 0.0], [0.0, 7.378801, 0.0], [0.0, 0.0, 19.057389]], "positions": [[3.074609, 4.975553, 14.388746], [4.305004, 1.268987, 15.433046], [3.074521, 3.254817, 15.905232], [4.305004, 5.361269, 16.422601], [3.074727, 7.361907, 17.046581], [4.305004, 2.04495, 17.665543], [3.074856, 4.114079, 18.182784], [4.305004, 6.139793, 18.776105], [0.615604, 0.798906, 0.310787], [1.84439, 2.883286, 0.863878], [0.615604, 4.915483, 1.464432], [1.843227, 6.937286, 2.048943], [0.615604, 1.648225, 2.570227], [1.834721, 3.707134, 3.182306], [0.615604, 5.67492, 3.869673], [1.826052, 0.41415, 4.282018], [1.845677, 6.960833, 13.901958], [3.07419, 1.708009, 13.40471], [1.844845, 3.707778, 12.76604], [3.075132, 5.767022, 12.147758], [1.845985, 0.465171, 11.638456], [3.075637, 2.492253, 11.042862], [1.844003, 4.534052, 10.444685], [3.07119, 6.613228, 9.891511], [1.846729, 1.276304, 9.305588], [3.070524, 3.307212, 8.721674], [1.83649, 5.38325, 8.180616], [3.064934, 0.048331, 7.58247], [1.809369, 2.048936, 6.946837], [3.008396, 4.227906, 6.420913], [1.832584, 6.212551, 5.919201], [2.988523, 2.384977, 4.807473], [5.5354, 4.975553, 14.388746], [6.765086, 1.268167, 15.434567], [5.535488, 3.254817, 15.905232], [6.764994, 5.362644, 16.42399], [5.535281, 7.361907, 17.046581], [6.765517, 2.046119, 17.666505], [5.535153, 4.114079, 18.182784], [6.764116, 6.14096, 18.781348], [3.074362, 0.796623, 0.304084], [4.305004, 2.877861, 0.860577], [3.076627, 4.910349, 1.464672], [4.305004, 6.933018, 2.036882], [3.071037, 1.635563, 2.548671], [4.305004, 3.701969, 3.168326], [3.068936, 5.715738, 3.846681], [4.305004, 0.409886, 4.255589], [4.305004, 6.959276, 13.902652], [5.535819, 1.708009, 13.40471], [4.305004, 3.707739, 12.766914], [5.534877, 5.767022, 12.147758], [4.305004, 0.458363, 11.641795], [5.534372, 2.492253, 11.042862], [4.305004, 4.531911, 10.449018], [5.538818, 6.613228, 9.891511], [4.305004, 1.267637, 9.31785], [5.539485, 3.307212, 8.721674], [4.305004, 5.388061, 8.190713], [5.545075, 0.048331, 7.58247], [4.305004, 2.019487, 6.980554], [5.601613, 4.227906, 6.420913], [4.305004, 6.244471, 5.919687], [5.621486, 2.384977, 4.807473], [0.615604, 4.977106, 14.389095], [1.844923, 1.268167, 15.434567], [0.615604, 3.255175, 15.903983], [1.845015, 5.362644, 16.42399], [0.615604, 7.362793, 17.050009], [1.844492, 2.046119, 17.666505], [0.615604, 4.114864, 18.18247], [1.845893, 6.14096, 18.781348], [5.535647, 0.796623, 0.304084], [6.765619, 2.883286, 0.863878], [5.533382, 4.910349, 1.464672], [6.766782, 6.937286, 2.048943], [5.538972, 1.635563, 2.548671], [6.775288, 3.707134, 3.182306], [5.541073, 5.715738, 3.846681], [6.783957, 0.41415, 4.282018], [6.764332, 6.960833, 13.901958], [0.615604, 1.710008, 13.405591], [6.765164, 3.707778, 12.76604], [0.615604, 5.766554, 12.148285], [6.764023, 0.465171, 11.638456], [0.615604, 2.497184, 11.037515], [6.766005, 4.534052, 10.444685], [0.615604, 6.622169, 9.900554], [6.763279, 1.276304, 9.305588], [0.615604, 3.314595, 8.695385], [6.773518, 5.38325, 8.180616], [0.615604, 0.056576, 7.583238], [6.800639, 2.048936, 6.946837], [0.615604, 4.176795, 6.388279], [6.777424, 6.212551, 5.919201], [0.615604, 2.415583, 4.85158], [4.305004, 3.249863, 5.642225]]}}, {"cell": "Σ9(221) tilt boundary with one N", "site": "in place of one Ni, 1.0 Å from site 1, with like sites only 2.46 Å apart, 5 neighbours at 1.86–1.91 Å and the next at 2.73", "energy_from_the_grain_eV": -0.16, "dft_version": "0.2.0", "k_mesh": [5, 5, 2], "energy_eV": -555677.1552951398, "stress_GPa": [[1.8557, -0.0, -0.0], [-0.0, 0.7571, 1.0206], [-0.0, 1.0206, 0.2924]], "total_site_moment_bohr_magnetons": 74.38, "start_made_by": "relaxation in the learned potential PET-OMat", "start_angstrom": {"symbols": ["Ni", "Ni", "Ni", "Ni", "Ni", "Ni", "Ni", "Ni", "Ni", "Ni", "Ni", "Ni", "Ni", "Ni", "Ni", "Ni", "Ni", "Ni", "Ni", "Ni", "Ni", "Ni", "Ni", "Ni", "Ni", "Ni", "Ni", "Ni", "Ni", "Ni", "Ni", "Ni", "Ni", "Ni", "Ni", "Ni", "Ni", "Ni", "Ni", "Ni", "Ni", "Ni", "Ni", "Ni", "Ni", "Ni", "Ni", "Ni", "Ni", "Ni", "Ni", "Ni", "Ni", "Ni", "Ni", "Ni", "Ni", "Ni", "Ni", "Ni", "Ni", "Ni", "Ni", "N", "Ni", "Ni", "Ni", "Ni", "Ni", "Ni", "Ni", "Ni", "Ni", "Ni", "Ni", "Ni", "Ni", "Ni", "Ni", "Ni", "Ni", "Ni", "Ni", "Ni", "Ni", "Ni", "Ni", "Ni", "Ni", "Ni", "Ni", "Ni", "Ni", "Ni", "Ni", "Ni"], "cell": [[7.378801, 0.0, 0.0], [0.0, 7.378801, 0.0], [0.0, 0.0, 19.057389]], "positions": [[3.076817, 4.928554, 14.368597], [4.307356, 1.338984, 15.418691], [3.076843, 3.316937, 15.969101], [4.306797, 5.464777, 16.404157], [3.075316, 7.463833, 17.064157], [4.305997, 2.134915, 17.705607], [3.077781, 4.225113, 18.210931], [4.306602, 6.268483, 18.798711], [0.614834, 0.916038, 0.352662], [1.845875, 2.998477, 0.903535], [0.611857, 5.059923, 1.474367], [1.845875, 7.092037, 2.093048], [0.613471, 1.761605, 2.635604], [1.845875, 3.859714, 3.18908], [0.615626, 5.875604, 3.822979], [1.845875, 0.549339, 4.45479], [1.845875, 6.931019, 13.923593], [3.075155, 1.630658, 13.355646], [1.845875, 3.638264, 12.743766], [3.078451, 5.705862, 12.135942], [1.845875, 0.375894, 11.593665], [3.07429, 2.404909, 10.99746], [1.845875, 4.45464, 10.434889], [3.082496, 6.525292, 9.854906], [1.845875, 1.158984, 9.234491], [3.077625, 3.194259, 8.684764], [1.845875, 5.29322, 8.17544], [3.083329, -0.078614, 7.488163], [1.845875, 1.942589, 6.85937], [3.080314, 4.08918, 6.498699], [1.845875, 6.035203, 5.86674], [3.042366, 2.61104, 4.818398], [5.535275, 4.926425, 14.367714], [6.763194, 1.338984, 15.418691], [5.535275, 3.31852, 15.973561], [6.763753, 5.464777, 16.404157], [5.535275, 7.470712, 17.076949], [6.764553, 2.134915, 17.705607], [5.535275, 4.226252, 18.215554], [6.763948, 6.268483, 18.798711], [3.076915, 0.916038, 0.352662], [4.308095, 2.998588, 0.922822], [3.079892, 5.059923, 1.474367], [4.307769, 7.108366, 2.121623], [3.078278, 1.761605, 2.635604], [4.308414, 3.849737, 3.218458], [3.076123, 5.875604, 3.822979], [4.328454, 0.598337, 4.570537], [4.306397, 6.931839, 13.92468], [5.535275, 1.634895, 13.352764], [4.305005, 3.638207, 12.73882], [5.535275, 5.703791, 12.133058], [4.306276, 0.383073, 11.601742], [5.535275, 2.408674, 10.988747], [4.308586, 4.442688, 10.416139], [5.535275, 6.523697, 9.863193], [4.306991, 1.170409, 9.241222], [5.535275, 3.213097, 8.621858], [4.326303, 5.262165, 8.15165], [5.535275, -0.110505, 7.532075], [4.296419, 1.941772, 6.850858], [5.535275, 3.571756, 5.358954], [4.349013, 5.930094, 5.868338], [5.535275, 1.736161, 5.483412], [0.614932, 4.928554, 14.368597], [1.845875, 1.338967, 15.416146], [0.614907, 3.316937, 15.969101], [1.845875, 5.461094, 16.402193], [0.616433, 7.463833, 17.064157], [1.845875, 2.133267, 17.697973], [0.613969, 4.225113, 18.210931], [1.845875, 6.261721, 18.795806], [5.535275, 0.923641, 0.377684], [6.762455, 2.998588, 0.922822], [5.535275, 5.062188, 1.474755], [6.762781, 7.108366, 2.121623], [5.535275, 1.787506, 2.690561], [6.762136, 3.849737, 3.218458], [5.535275, 5.85705, 3.809537], [6.742096, 0.598337, 4.570537], [6.764153, 6.931839, 13.92468], [0.616594, 1.630658, 13.355646], [6.765545, 3.638207, 12.73882], [0.613298, 5.705862, 12.135942], [6.764274, 0.383073, 11.601742], [0.617459, 2.404909, 10.99746], [6.761965, 4.442688, 10.416139], [0.609253, 6.525292, 9.854906], [6.763559, 1.170409, 9.241222], [0.614124, 3.194259, 8.684764], [6.744247, 5.262165, 8.15165], [0.60842, -0.078614, 7.488163], [6.774131, 1.941772, 6.850858], [0.611436, 4.08918, 6.498699], [6.721537, 5.930094, 5.868338], [0.649383, 2.61104, 4.818398]]}, "relaxed_by_dft_angstrom": {"symbols": ["Ni", "Ni", "Ni", "Ni", "Ni", "Ni", "Ni", "Ni", "Ni", "Ni", "Ni", "Ni", "Ni", "Ni", "Ni", "Ni", "Ni", "Ni", "Ni", "Ni", "Ni", "Ni", "Ni", "Ni", "Ni", "Ni", "Ni", "Ni", "Ni", "Ni", "Ni", "Ni", "Ni", "Ni", "Ni", "Ni", "Ni", "Ni", "Ni", "Ni", "Ni", "Ni", "Ni", "Ni", "Ni", "Ni", "Ni", "Ni", "Ni", "Ni", "Ni", "Ni", "Ni", "Ni", "Ni", "Ni", "Ni", "Ni", "Ni", "Ni", "Ni", "Ni", "Ni", "N", "Ni", "Ni", "Ni", "Ni", "Ni", "Ni", "Ni", "Ni", "Ni", "Ni", "Ni", "Ni", "Ni", "Ni", "Ni", "Ni", "Ni", "Ni", "Ni", "Ni", "Ni", "Ni", "Ni", "Ni", "Ni", "Ni", "Ni", "Ni", "Ni", "Ni", "Ni", "Ni"], "cell": [[7.378801, 0.0, 0.0], [0.0, 7.378801, 0.0], [0.0, 0.0, 19.057389]], "positions": [[3.076587, 4.93507, 14.370304], [4.306527, 1.325818, 15.422512], [3.076532, 3.313328, 15.958881], [4.306243, 5.461525, 16.409137], [3.075548, 7.460798, 17.07296], [4.305942, 2.136873, 17.701983], [3.078257, 4.222203, 18.210953], [4.306587, 6.262215, 18.805563], [0.615507, 0.91592, 0.352074], [1.845875, 3.00073, 0.903866], [0.612473, 5.054293, 1.483248], [1.845875, 7.087508, 2.097724], [0.612562, 1.765901, 2.62746], [1.845875, 3.859637, 3.197976], [0.619964, 5.872866, 3.833147], [1.845875, 0.554843, 4.440201], [1.845875, 6.931175, 13.910694], [3.075233, 1.633747, 13.361272], [1.845875, 3.639626, 12.745413], [3.077339, 5.701887, 12.12876], [1.845875, 0.379515, 11.593145], [3.076736, 2.407631, 11.00036], [1.845875, 4.449625, 10.428798], [3.080344, 6.526277, 9.851745], [1.845875, 1.169232, 9.238014], [3.078611, 3.197804, 8.675578], [1.845875, 5.290287, 8.168113], [3.082517, -0.077482, 7.495768], [1.845875, 1.942606, 6.857112], [3.086481, 4.096097, 6.476659], [1.845875, 6.050183, 5.875298], [3.035512, 2.602841, 4.818956], [5.535275, 4.933792, 14.37254], [6.764023, 1.325818, 15.422512], [5.535275, 3.313008, 15.961552], [6.764307, 5.461525, 16.409137], [5.535275, 7.468979, 17.085228], [6.764609, 2.136873, 17.701983], [5.535275, 4.222118, 18.213044], [6.763963, 6.262215, 18.805563], [3.076242, 0.91592, 0.352074], [4.306901, 2.99788, 0.922977], [3.079276, 5.054293, 1.483248], [4.307373, 7.100258, 2.12308], [3.079187, 1.765901, 2.62746], [4.312452, 3.851135, 3.226038], [3.071785, 5.872866, 3.833147], [4.321894, 0.603949, 4.551453], [4.306244, 6.930093, 13.910017], [5.535275, 1.637944, 13.357104], [4.30521, 3.639927, 12.744386], [5.535275, 5.698515, 12.128757], [4.306076, 0.383724, 11.602348], [5.535275, 2.407859, 10.997557], [4.306999, 4.440156, 10.414304], [5.535275, 6.522499, 9.865649], [4.306306, 1.174256, 9.246155], [5.535275, 3.208216, 8.632893], [4.325449, 5.258517, 8.153207], [5.535275, -0.108826, 7.549778], [4.293766, 1.937633, 6.849558], [5.535275, 3.594775, 5.349311], [4.348172, 5.959702, 5.875499], [5.535275, 1.743071, 5.484476], [0.615163, 4.93507, 14.370304], [1.845875, 1.32741, 15.420863], [0.615217, 3.313328, 15.958881], [1.845875, 5.459785, 16.404668], [0.616201, 7.460798, 17.07296], [1.845875, 2.134499, 17.696666], [0.613492, 4.222203, 18.210953], [1.845875, 6.255933, 18.802657], [5.535275, 0.920582, 0.3744], [6.76365, 2.99788, 0.922977], [5.535275, 5.054195, 1.476943], [6.763177, 7.100258, 2.12308], [5.535275, 1.781843, 2.673838], [6.758098, 3.851135, 3.226038], [5.535275, 5.846696, 3.820799], [6.748657, 0.603949, 4.551453], [6.764306, 6.930093, 13.910017], [0.616516, 1.633747, 13.361272], [6.76534, 3.639927, 12.744386], [0.61441, 5.701887, 12.12876], [6.764475, 0.383724, 11.602348], [0.615013, 2.407631, 11.00036], [6.763551, 4.440156, 10.414304], [0.611405, 6.526277, 9.851745], [6.764245, 1.174256, 9.246155], [0.613138, 3.197804, 8.675578], [6.745102, 5.258517, 8.153207], [0.609232, -0.077482, 7.495768], [6.776784, 1.937633, 6.849558], [0.605268, 4.096097, 6.476659], [6.722378, 5.959702, 5.875499], [0.656237, 2.602841, 4.818956]]}}, {"cell": "clean Σ5(100) twist boundary", "dft_version": "0.2.0", "k_mesh": [4, 4, 2], "energy_eV": -584519.1276178955, "stress_GPa": [[1.8382, 0.0, -0.0], [0.0, 1.8382, -0.0], [-0.0, -0.0, 0.2944]], "total_site_moment_bohr_magnetons": 81.76, "start_made_by": "relaxation in the learned potential PET-OMat", "start_angstrom": {"symbols": ["Ni", "Ni", "Ni", "Ni", "Ni", "Ni", "Ni", "Ni", "Ni", "Ni", "Ni", "Ni", "Ni", "Ni", "Ni", "Ni", "Ni", "Ni", "Ni", "Ni", "Ni", "Ni", "Ni", "Ni", "Ni", "Ni", "Ni", "Ni", "Ni", "Ni", "Ni", "Ni", "Ni", "Ni", "Ni", "Ni", "Ni", "Ni", "Ni", "Ni", "Ni", "Ni", "Ni", "Ni", "Ni", "Ni", "Ni", "Ni", "Ni", "Ni", "Ni", "Ni", "Ni", "Ni", "Ni", "Ni", "Ni", "Ni", "Ni", "Ni", "Ni", "Ni", "Ni", "Ni", "Ni", "Ni", "Ni", "Ni", "Ni", "Ni", "Ni", "Ni", "Ni", "Ni", "Ni", "Ni", "Ni", "Ni", "Ni", "Ni", "Ni", "Ni", "Ni", "Ni", "Ni", "Ni", "Ni", "Ni", "Ni", "Ni", "Ni", "Ni", "Ni", "Ni", "Ni", "Ni", "Ni", "Ni", "Ni", "Ni"], "cell": [[7.378801, -2.4596, 0.0], [2.4596, 7.378801, 0.0], [0.0, 0.0, 17.910358]], "positions": [[7.440753, 2.481685, 14.490384], [2.401467, 2.464454, 14.490384], [2.470125, 4.872627, 14.490384], [4.92111, 2.47307, 14.270208], [7.372094, 0.073512, 14.490384], [8.627154, 3.716359, 16.165516], [3.704799, 3.686226, 16.165516], [6.13742, 1.259913, 16.165516], [1.215066, 1.22978, 16.165516], [8.61051, 1.243269, 16.227133], [7.38071, -2.446131, 0.010575], [7.368825, 0.003515, 0.010575], [7.370756, 2.484954, 0.010575], [2.471463, 2.461185, 0.010575], [2.473394, 4.942624, 0.010575], [1.215066, 1.22978, 1.765991], [8.61051, 1.243269, 1.704374], [8.627154, 3.716359, 1.765991], [3.704799, 3.686226, 1.765991], [6.13742, 1.259913, 1.765991], [2.401467, 2.464454, 3.441123], [2.470125, 4.872627, 3.441123], [7.38071, -2.446131, 3.661299], [7.372094, 0.073512, 3.441123], [7.440753, 2.481685, 3.441123], [2.750388, 5.713415, 12.396301], [7.091832, -0.767276, 12.396301], [6.599965, 2.761948, 12.396301], [8.61051, 1.243269, 12.616478], [3.242254, 2.184191, 12.396301], [6.909568, 1.00253, 10.72117], [1.472448, 2.001927, 10.72117], [8.369771, 2.944212, 10.72117], [2.932652, 3.943609, 10.72117], [7.38071, -2.446131, 10.659552], [8.61051, 1.243269, 8.965753], [3.184296, 2.223574, 8.965753], [2.711005, 5.655456, 8.965753], [7.131214, -0.709317, 8.965753], [6.657924, 2.722565, 8.965753], [2.932652, 3.943609, 7.210337], [4.92111, 2.47307, 7.271954], [6.909568, 1.00253, 7.210337], [1.472448, 2.001927, 7.210337], [8.369771, 2.944212, 7.210337], [7.091832, -0.767276, 5.535205], [6.599965, 2.761948, 5.535205], [8.61051, 1.243269, 5.315029], [3.242254, 2.184191, 5.535205], [2.750388, 5.713415, 5.535205], [2.521552, 0.022085, 14.490384], [7.320667, 4.924054, 14.490384], [4.929725, -0.046574, 14.490384], [7.38071, -2.446131, 14.270208], [4.912494, 4.992713, 14.490384], [3.707953, 1.256759, 16.165516], [6.164399, -1.232974, 16.165516], [3.67782, 6.179113, 16.165516], [6.134266, 3.68938, 16.165516], [3.69131, -1.216331, 16.227133], [4.92111, 2.47307, 0.010575], [4.909225, 4.922716, 0.010575], [2.451556, 0.025354, 0.010575], [7.390664, 4.920785, 0.010575], [4.932995, 0.023423, 0.010575], [6.134266, 3.68938, 1.765991], [3.69131, -1.216331, 1.704374], [3.707953, 1.256759, 1.765991], [6.164399, -1.232974, 1.765991], [3.67782, 6.179113, 1.765991], [7.320667, 4.924054, 3.441123], [4.929725, -0.046574, 3.441123], [4.92111, 2.47307, 3.661299], [4.912494, 4.992713, 3.441123], [2.521552, 0.022085, 3.441123], [5.209988, 0.794214, 12.396301], [4.632232, 4.151925, 12.396301], [1.680764, 0.302347, 12.396301], [3.69131, -1.216331, 12.616478], [8.161455, 4.643792, 12.396301], [4.449968, 5.921731, 10.72117], [6.391649, 4.461528, 10.72117], [3.450571, 0.484611, 10.72117], [5.392252, -0.975592, 10.72117], [4.92111, 2.47307, 10.659552], [3.69131, -1.216331, 8.965753], [8.103496, 4.683174, 8.965753], [5.170605, 0.736255, 8.965753], [4.671614, 4.209884, 8.965753], [1.738723, 0.262965, 8.965753], [5.392252, -0.975592, 7.210337], [7.38071, -2.446131, 7.271954], [4.449968, 5.921731, 7.210337], [6.391649, 4.461528, 7.210337], [3.450571, 0.484611, 7.210337], [4.632232, 4.151925, 5.535205], [1.680764, 0.302347, 5.535205], [3.69131, -1.216331, 5.315029], [8.161455, 4.643792, 5.535205], [5.209988, 0.794214, 5.535205]]}, "relaxed_by_dft_angstrom": {"symbols": ["Ni", "Ni", "Ni", "Ni", "Ni", "Ni", "Ni", "Ni", "Ni", "Ni", "Ni", "Ni", "Ni", "Ni", "Ni", "Ni", "Ni", "Ni", "Ni", "Ni", "Ni", "Ni", "Ni", "Ni", "Ni", "Ni", "Ni", "Ni", "Ni", "Ni", "Ni", "Ni", "Ni", "Ni", "Ni", "Ni", "Ni", "Ni", "Ni", "Ni", "Ni", "Ni", "Ni", "Ni", "Ni", "Ni", "Ni", "Ni", "Ni", "Ni", "Ni", "Ni", "Ni", "Ni", "Ni", "Ni", "Ni", "Ni", "Ni", "Ni", "Ni", "Ni", "Ni", "Ni", "Ni", "Ni", "Ni", "Ni", "Ni", "Ni", "Ni", "Ni", "Ni", "Ni", "Ni", "Ni", "Ni", "Ni", "Ni", "Ni", "Ni", "Ni", "Ni", "Ni", "Ni", "Ni", "Ni", "Ni", "Ni", "Ni", "Ni", "Ni", "Ni", "Ni", "Ni", "Ni", "Ni", "Ni", "Ni", "Ni"], "cell": [[7.378801, -2.4596, 0.0], [2.4596, 7.378801, 0.0], [0.0, 0.0, 17.910358]], "positions": [[7.438631, 2.476388, 14.48722], [2.403589, 2.469751, 14.48722], [2.464828, 4.874749, 14.48722], [4.92111, 2.47307, 14.270593], [7.377391, 0.07139, 14.48722], [8.626785, 3.713868, 16.164908], [3.702307, 3.686595, 16.164908], [6.139912, 1.259544, 16.164908], [1.215434, 1.232271, 16.164908], [8.61051, 1.24327, 16.226609], [7.38071, -2.446131, 0.010574], [7.368129, 0.004478, 0.010574], [7.371718, 2.485651, 0.010574], [2.470501, 2.460488, 0.010574], [2.474091, 4.941661, 0.010574], [1.215434, 1.232271, 1.766598], [8.61051, 1.24327, 1.704898], [8.626785, 3.713868, 1.766598], [3.702307, 3.686595, 1.766598], [6.139912, 1.259544, 1.766598], [2.403589, 2.469751, 3.444287], [2.464828, 4.874749, 3.444287], [7.38071, -2.446131, 3.660914], [7.377391, 0.07139, 3.444287], [7.438631, 2.476388, 3.444287], [2.744877, 5.714895, 12.399466], [7.097343, -0.768756, 12.399466], [6.598485, 2.756437, 12.399466], [8.61051, 1.24327, 12.616093], [3.243735, 2.189702, 12.399466], [6.907353, 1.003731, 10.721777], [1.471248, 1.999712, 10.721777], [8.370971, 2.946427, 10.721777], [2.934866, 3.942408, 10.721777], [7.38071, -2.446131, 10.660077], [8.61051, 1.24327, 8.965753], [3.184647, 2.222439, 8.965753], [2.71214, 5.655807, 8.965753], [7.13008, -0.709668, 8.965753], [6.657572, 2.7237, 8.965753], [2.934866, 3.942408, 7.209729], [4.92111, 2.47307, 7.27143], [6.907353, 1.003731, 7.209729], [1.471248, 1.999712, 7.209729], [8.370971, 2.946427, 7.209729], [7.097343, -0.768756, 5.532041], [6.598485, 2.756437, 5.532041], [8.61051, 1.24327, 5.315414], [3.243735, 2.189702, 5.532041], [2.744877, 5.714895, 5.532041], [2.51943, 0.016788, 14.48722], [7.322789, 4.929351, 14.48722], [4.924429, -0.044452, 14.48722], [7.38071, -2.446131, 14.270593], [4.917791, 4.990591, 14.48722], [3.707585, 1.254267, 16.164908], [6.161908, -1.232606, 16.164908], [3.680312, 6.178745, 16.164908], [6.134635, 3.691872, 16.164908], [3.69131, -1.216331, 16.226609], [4.92111, 2.47307, 0.010574], [4.908528, 4.923678, 0.010574], [2.452518, 0.026051, 0.010574], [7.389702, 4.920088, 0.010574], [4.933691, 0.022461, 0.010574], [6.134635, 3.691872, 1.766598], [3.69131, -1.216331, 1.704898], [3.707585, 1.254267, 1.766598], [6.161908, -1.232606, 1.766598], [3.680312, 6.178745, 1.766598], [7.322789, 4.929351, 3.444287], [4.924429, -0.044452, 3.444287], [4.92111, 2.47307, 3.660914], [4.917791, 4.990591, 3.444287], [2.51943, 0.016788, 3.444287], [5.204477, 0.795695, 12.399466], [4.637742, 4.150444, 12.399466], [1.679284, 0.296837, 12.399466], [3.69131, -1.216331, 12.616093], [8.162935, 4.649302, 12.399466], [4.447753, 5.922931, 10.721777], [6.390448, 4.459313, 10.721777], [3.451771, 0.486826, 10.721777], [5.394467, -0.976792, 10.721777], [4.92111, 2.47307, 10.660077], [3.69131, -1.216331, 8.965753], [8.103848, 4.68204, 8.965753], [5.17174, 0.736607, 8.965753], [4.670479, 4.209532, 8.965753], [1.738372, 0.264099, 8.965753], [5.394467, -0.976792, 7.209729], [7.38071, -2.446131, 7.27143], [4.447753, 5.922931, 7.209729], [6.390448, 4.459313, 7.209729], [3.451771, 0.486826, 7.209729], [4.637742, 4.150444, 5.532041], [1.679284, 0.296837, 5.532041], [3.69131, -1.216331, 5.315414], [8.162935, 4.649302, 5.532041], [5.204477, 0.795695, 5.532041]]}}, {"cell": "Σ5(100) twist boundary with one N", "site": "interstitial, with like sites only 2.32 Å apart, 6 neighbours at 1.85–2.00 Å and the next at 2.54", "energy_from_the_grain_eV": -0.756, "dft_version": "0.2.0", "k_mesh": [4, 4, 2], "energy_eV": -584903.642840205, "stress_GPa": [[1.2203, -0.0457, 0.1853], [-0.0457, 0.9211, -0.0958], [0.1853, -0.0958, -1.0415]], "total_site_moment_bohr_magnetons": 79.3, "start_made_by": "relaxation in the learned potential PET-OMat", "start_angstrom": {"symbols": ["Ni", "Ni", "Ni", "Ni", "Ni", "Ni", "Ni", "Ni", "Ni", "Ni", "Ni", "Ni", "Ni", "Ni", "Ni", "Ni", "Ni", "Ni", "Ni", "Ni", "Ni", "Ni", "Ni", "Ni", "Ni", "Ni", "Ni", "Ni", "Ni", "Ni", "Ni", "Ni", "Ni", "Ni", "Ni", "Ni", "Ni", "Ni", "Ni", "Ni", "Ni", "Ni", "Ni", "Ni", "Ni", "Ni", "Ni", "Ni", "Ni", "Ni", "Ni", "Ni", "Ni", "Ni", "Ni", "Ni", "Ni", "Ni", "Ni", "Ni", "Ni", "Ni", "Ni", "Ni", "Ni", "Ni", "Ni", "Ni", "Ni", "Ni", "Ni", "Ni", "Ni", "Ni", "Ni", "Ni", "Ni", "Ni", "Ni", "Ni", "Ni", "Ni", "Ni", "Ni", "Ni", "Ni", "Ni", "Ni", "Ni", "Ni", "Ni", "Ni", "Ni", "Ni", "Ni", "Ni", "Ni", "Ni", "Ni", "Ni", "N"], "cell": [[7.378801, -2.4596, 0.0], [2.4596, 7.378801, 0.0], [0.0, 0.0, 17.910358]], "positions": [[7.340349, 2.543423, 14.566447], [2.375014, 2.486114, 14.499105], [2.379016, 4.934862, 14.528324], [4.886932, 2.505163, 14.290885], [7.311279, 0.109503, 14.488502], [8.571577, 3.786115, 16.222759], [3.644107, 3.732218, 16.176137], [6.081489, 1.305022, 16.19969], [1.171413, 1.279073, 16.187837], [8.553593, 1.273358, 16.253254], [7.33338, -2.393729, 0.031563], [7.317006, 0.049018, 0.030517], [7.317988, 2.534212, 0.024287], [2.419932, 2.507077, 0.027151], [2.423664, 4.982661, 0.025018], [1.167209, 1.280015, 1.785996], [8.558347, 1.281653, 1.715903], [8.578795, 3.759323, 1.769176], [3.655902, 3.730767, 1.784511], [6.09409, 1.302244, 1.775239], [2.366561, 2.513195, 3.455826], [2.403145, 4.919396, 3.43349], [7.36156, -2.419618, 3.663177], [7.317605, 0.119597, 3.473695], [7.400274, 2.519827, 3.441632], [2.829852, 5.665078, 12.385567], [7.154566, -0.808283, 12.387669], [6.674524, 2.687408, 12.360334], [8.665593, 1.140431, 12.553711], [3.299556, 2.141971, 12.418958], [6.949775, 0.93956, 10.675864], [1.532289, 1.950854, 10.697848], [8.430577, 2.912372, 10.624837], [3.01648, 3.885696, 10.691645], [7.433817, -2.476575, 10.640587], [8.670654, 1.194827, 8.947595], [3.243068, 2.179313, 8.95352], [2.774874, 5.617856, 8.950048], [7.177041, -0.755597, 8.950002], [6.70206, 2.685918, 8.946166], [2.987516, 3.905219, 7.196753], [4.964631, 2.431511, 7.260433], [6.956914, 0.966549, 7.209489], [1.523998, 1.96563, 7.204126], [8.423881, 2.913591, 7.204737], [7.157834, -0.802176, 5.540203], [6.639617, 2.721057, 5.548971], [8.636886, 1.233974, 5.320145], [3.279964, 2.150157, 5.510462], [2.807387, 5.679214, 5.520227], [2.483049, 0.051335, 14.507707], [7.263768, 5.02531, 14.529658], [4.861675, 0.024167, 14.517788], [7.393279, -2.345879, 14.323744], [4.833335, 5.032643, 14.467335], [3.657414, 1.302037, 16.194392], [6.11172, -1.170565, 16.190267], [3.630425, 6.220317, 16.18931], [6.061601, 3.755906, 16.195741], [3.62847, -1.168527, 16.250836], [4.868575, 2.520262, 0.032429], [4.852256, 4.967035, 0.031427], [2.400625, 0.071149, 0.031118], [7.333211, 4.974138, 0.032126], [4.87802, 0.062943, 0.037824], [6.085458, 3.73762, 1.784663], [3.636223, -1.180799, 1.722036], [3.658797, 1.301593, 1.774026], [6.117258, -1.19015, 1.7854], [3.63255, 6.222054, 1.776688], [7.286634, 4.967482, 3.45651], [4.864552, -0.002551, 3.433125], [4.902202, 2.499616, 3.662722], [4.856964, 5.038474, 3.474731], [2.480803, 0.062761, 3.44329], [5.276482, 0.756543, 12.41107], [4.727448, 4.107203, 12.38131], [1.722297, 0.262217, 12.386327], [3.722386, -1.221981, 12.616191], [8.206729, 4.608743, 12.447686], [4.505809, 5.890881, 10.70624], [6.440559, 4.43, 10.697767], [3.510154, 0.452349, 10.719425], [5.441631, -1.021117, 10.728828], [4.983168, 2.421726, 10.654728], [3.750327, -1.248411, 8.955839], [8.153716, 4.654776, 8.950045], [5.21858, 0.69579, 8.950013], [4.728017, 4.169389, 8.954721], [1.793839, 0.224408, 8.952955], [5.44283, -1.011604, 7.191589], [7.426106, -2.487464, 7.262269], [4.500434, 5.887039, 7.208359], [6.441838, 4.42935, 7.204019], [3.503032, 0.453505, 7.199301], [4.698331, 4.115473, 5.540483], [1.717057, 0.257276, 5.547842], [3.719287, -1.226389, 5.316934], [8.203266, 4.60957, 5.512359], [5.267517, 0.765171, 5.51659], [8.487459, 2.876073, 13.140739]]}, "relaxed_by_dft_angstrom": {"symbols": ["Ni", "Ni", "Ni", "Ni", "Ni", "Ni", "Ni", "Ni", "Ni", "Ni", "Ni", "Ni", "Ni", "Ni", "Ni", "Ni", "Ni", "Ni", "Ni", "Ni", "Ni", "Ni", "Ni", "Ni", "Ni", "Ni", "Ni", "Ni", "Ni", "Ni", "Ni", "Ni", "Ni", "Ni", "Ni", "Ni", "Ni", "Ni", "Ni", "Ni", "Ni", "Ni", "Ni", "Ni", "Ni", "Ni", "Ni", "Ni", "Ni", "Ni", "Ni", "Ni", "Ni", "Ni", "Ni", "Ni", "Ni", "Ni", "Ni", "Ni", "Ni", "Ni", "Ni", "Ni", "Ni", "Ni", "Ni", "Ni", "Ni", "Ni", "Ni", "Ni", "Ni", "Ni", "Ni", "Ni", "Ni", "Ni", "Ni", "Ni", "Ni", "Ni", "Ni", "Ni", "Ni", "Ni", "Ni", "Ni", "Ni", "Ni", "Ni", "Ni", "Ni", "Ni", "Ni", "Ni", "Ni", "Ni", "Ni", "Ni", "N"], "cell": [[7.378801, -2.4596, 0.0], [2.4596, 7.378801, 0.0], [0.0, 0.0, 17.910358]], "positions": [[7.340516, 2.539174, 14.577857], [2.369237, 2.485926, 14.496769], [2.392672, 4.932815, 14.535871], [4.884149, 2.507935, 14.29218], [7.307257, 0.110683, 14.488897], [8.57135, 3.786296, 16.226683], [3.644837, 3.729889, 16.181586], [6.074435, 1.303514, 16.204637], [1.16828, 1.277752, 16.18515], [8.550219, 1.273923, 16.255239], [7.330771, -2.391846, 0.031322], [7.315155, 0.048106, 0.032937], [7.31441, 2.534055, 0.026804], [2.415728, 2.50866, 0.026784], [2.423554, 4.983064, 0.025739], [1.163656, 1.281759, 1.788476], [8.552032, 1.283176, 1.716685], [8.576866, 3.76144, 1.767997], [3.65235, 3.733302, 1.786198], [6.088644, 1.30424, 1.777582], [2.361526, 2.516473, 3.457263], [2.395808, 4.922091, 3.432163], [7.357948, -2.417087, 3.66266], [7.308155, 0.124695, 3.478568], [7.396418, 2.525811, 3.440919], [2.832595, 5.676353, 12.37742], [7.158523, -0.808179, 12.386905], [6.663091, 2.696239, 12.355474], [8.666981, 1.144621, 12.541647], [3.297767, 2.14762, 12.415646], [6.950863, 0.939741, 10.675939], [1.531792, 1.949075, 10.692656], [8.426514, 2.914623, 10.618448], [3.0187, 3.889124, 10.690879], [7.435303, -2.475939, 10.635334], [8.674152, 1.191868, 8.947753], [3.244509, 2.179614, 8.953149], [2.774444, 5.615506, 8.949692], [7.18121, -0.755747, 8.944998], [6.703255, 2.683726, 8.944336], [2.991511, 3.903371, 7.194388], [4.968054, 2.425549, 7.259787], [6.962133, 0.964481, 7.209286], [1.528867, 1.962965, 7.204186], [8.42685, 2.910421, 7.202683], [7.166671, -0.808674, 5.541415], [6.644364, 2.716973, 5.551388], [8.640948, 1.229829, 5.320776], [3.283955, 2.144356, 5.506471], [2.816895, 5.673307, 5.518351], [2.480391, 0.0493, 14.510525], [7.266874, 5.019515, 14.528598], [4.86099, 0.018417, 14.517031], [7.390088, -2.349254, 14.321003], [4.842661, 5.02894, 14.477221], [3.654988, 1.302482, 16.19311], [6.11166, -1.169166, 16.189131], [3.634671, 6.219516, 16.195845], [6.06036, 3.75209, 16.20447], [3.631751, -1.170156, 16.252926], [4.863832, 2.519127, 0.03709], [4.85326, 4.966533, 0.03373], [2.396736, 0.073943, 0.030553], [7.333169, 4.976051, 0.034521], [4.875047, 0.063413, 0.040811], [6.082421, 3.739661, 1.787207], [3.630031, -1.178166, 1.722626], [3.654198, 1.304915, 1.772621], [6.113587, -1.187581, 1.787038], [3.628933, 6.224143, 1.776895], [7.282003, 4.971246, 3.458164], [4.854959, 0.000287, 3.432757], [4.898439, 2.50212, 3.66267], [4.848224, 5.042773, 3.478612], [2.47558, 0.067892, 3.44208], [5.281712, 0.757761, 12.412386], [4.718057, 4.116068, 12.384849], [1.727051, 0.267457, 12.385253], [3.725489, -1.226408, 12.616207], [8.202243, 4.614356, 12.433613], [4.510627, 5.893193, 10.701692], [6.437533, 4.432255, 10.691257], [3.511486, 0.451886, 10.721442], [5.444849, -1.017574, 10.723973], [4.98483, 2.420137, 10.654111], [3.75485, -1.248359, 8.952894], [8.155512, 4.654254, 8.948368], [5.218871, 0.696311, 8.948796], [4.728092, 4.16851, 8.952121], [1.798959, 0.221645, 8.951742], [5.447672, -1.013744, 7.190018], [7.430227, -2.493809, 7.262334], [4.505374, 5.884766, 7.208279], [6.445192, 4.426453, 7.204517], [3.506894, 0.450096, 7.196687], [4.706351, 4.110349, 5.541794], [1.722958, 0.25073, 5.551325], [3.724429, -1.230333, 5.317048], [8.207302, 4.603641, 5.508251], [5.278366, 0.760287, 5.513827], [8.485041, 2.880299, 13.152545]]}}, {"cell": "Σ5(100) twist boundary with one N", "site": "interstitial, 6 neighbours at 1.82–1.93 Å and the next at 3.15", "energy_from_the_grain_eV": -0.645, "dft_version": "0.2.0", "k_mesh": [4, 4, 2], "energy_eV": -584903.5283725752, "stress_GPa": [[0.5288, -0.0, -0.0], [-0.0, 0.5288, 0.0], [-0.0, 0.0, -1.1648]], "total_site_moment_bohr_magnetons": 78.4, "start_made_by": "relaxation in the learned potential PET-OMat", "start_angstrom": {"symbols": ["Ni", "Ni", "Ni", "Ni", "Ni", "Ni", "Ni", "Ni", "Ni", "Ni", "Ni", "Ni", "Ni", "Ni", "Ni", "Ni", "Ni", "Ni", "Ni", "Ni", "Ni", "Ni", "Ni", "Ni", "Ni", "Ni", "Ni", "Ni", "Ni", "Ni", "Ni", "Ni", "Ni", "Ni", "Ni", "Ni", "Ni", "Ni", "Ni", "Ni", "Ni", "Ni", "Ni", "Ni", "Ni", "Ni", "Ni", "Ni", "Ni", "Ni", "Ni", "Ni", "Ni", "Ni", "Ni", "Ni", "Ni", "Ni", "Ni", "Ni", "Ni", "Ni", "Ni", "Ni", "Ni", "Ni", "Ni", "Ni", "Ni", "Ni", "Ni", "Ni", "Ni", "Ni", "Ni", "Ni", "Ni", "Ni", "Ni", "Ni", "Ni", "Ni", "Ni", "Ni", "Ni", "Ni", "Ni", "Ni", "Ni", "Ni", "Ni", "Ni", "Ni", "Ni", "Ni", "Ni", "Ni", "Ni", "Ni", "Ni", "N"], "cell": [[7.378801, -2.4596, 0.0], [2.4596, 7.378801, 0.0], [0.0, 0.0, 17.910358]], "positions": [[7.485107, 2.458552, 14.53915], [2.360168, 2.493291, 14.53915], [2.498365, 4.884988, 14.4938], [4.922638, 2.475921, 14.378183], [7.346909, 0.066855, 14.4938], [8.640482, 3.715551, 16.189072], [3.70331, 3.701281, 16.195686], [6.141966, 1.250562, 16.195686], [1.204793, 1.236292, 16.189072], [8.612038, 1.246121, 16.259807], [7.382238, -2.443279, 0.032432], [7.368014, 0.004656, 0.032167], [7.374125, 2.488297, 0.030024], [2.47115, 2.463545, 0.030024], [2.477263, 4.947187, 0.032167], [1.216974, 1.234648, 1.780613], [8.612038, 1.246121, 1.716216], [8.628301, 3.717194, 1.780613], [3.703997, 3.688144, 1.7788], [6.141279, 1.263699, 1.7788], [2.403951, 2.471838, 3.449233], [2.466508, 4.875318, 3.449338], [7.382238, -2.443279, 3.666978], [7.378766, 0.076524, 3.449338], [7.441325, 2.480004, 3.449233], [2.669179, 5.724907, 12.38235], [7.176097, -0.773065, 12.38235], [6.704955, 2.807699, 12.422207], [8.612038, 1.246121, 12.621425], [3.140322, 2.144143, 12.422207], [6.955079, 0.993155, 10.691608], [1.483007, 1.976192, 10.689363], [8.362269, 2.97565, 10.689363], [2.890195, 3.958688, 10.691608], [7.382238, -2.443279, 10.627916], [8.612038, 1.246121, 8.943028], [3.191109, 2.220521, 8.959034], [2.709153, 5.658678, 8.938955], [7.136122, -0.706836, 8.938955], [6.654166, 2.731321, 8.959034], [2.937324, 3.942569, 7.200425], [4.922638, 2.475921, 7.264181], [6.90795, 1.009273, 7.200425], [1.476234, 2.004135, 7.198013], [8.369041, 2.947707, 7.198013], [7.098269, -0.765142, 5.529306], [6.597654, 2.759939, 5.52799], [8.612038, 1.246121, 5.313588], [3.247623, 2.191904, 5.52799], [2.747006, 5.716985, 5.529306], [2.513571, 0.051649, 14.4938], [7.331704, 4.900194, 14.4938], [4.905269, -0.086548, 14.53915], [7.382238, -2.443279, 14.278507], [4.940007, 5.038391, 14.53915], [3.697279, 1.256593, 16.195686], [6.162266, -1.241924, 16.189072], [3.683009, 6.193766, 16.189072], [6.147997, 3.695249, 16.195686], [3.692838, -1.213479, 16.259807], [4.922638, 2.475921, 0.028199], [4.910262, 4.927409, 0.030024], [2.451371, 0.030546, 0.032167], [7.393904, 4.921296, 0.032167], [4.935013, 0.024434, 0.030024], [6.13486, 3.694562, 1.7788], [3.692838, -1.213479, 1.716216], [3.710416, 1.25728, 1.7788], [6.16391, -1.229743, 1.780613], [3.681366, 6.181585, 1.780613], [7.322035, 4.932051, 3.449338], [4.926722, -0.042766, 3.449233], [4.922638, 2.475921, 3.663861], [4.918555, 4.994608, 3.449233], [2.523241, 0.019792, 3.449338], [5.254416, 0.693605, 12.422207], [4.59086, 4.258237, 12.422207], [1.673651, 0.222463, 12.38235], [3.692838, -1.213479, 12.621425], [8.171624, 4.729379, 12.38235], [4.42291, 5.915552, 10.689363], [6.405404, 4.508363, 10.691608], [3.43987, 0.44348, 10.691608], [5.422367, -0.96371, 10.689363], [4.922638, 2.475921, 10.657826], [3.692838, -1.213479, 8.943028], [8.105396, 4.689407, 8.938955], [5.178038, 0.744393, 8.959034], [4.667238, 4.207449, 8.959034], [1.73988, 0.262436, 8.938955], [5.394424, -0.970482, 7.198013], [7.382238, -2.443279, 7.257222], [4.450853, 5.922325, 7.198013], [6.389286, 4.461234, 7.200425], [3.455989, 0.490609, 7.200425], [4.63862, 4.150936, 5.52799], [1.681573, 0.300291, 5.529306], [3.692838, -1.213479, 5.313588], [8.163701, 4.651552, 5.529306], [5.206655, 0.800906, 5.52799], [4.922638, 2.475921, 12.5515]]}, "relaxed_by_dft_angstrom": {"symbols": ["Ni", "Ni", "Ni", "Ni", "Ni", "Ni", "Ni", "Ni", "Ni", "Ni", "Ni", "Ni", "Ni", "Ni", "Ni", "Ni", "Ni", "Ni", "Ni", "Ni", "Ni", "Ni", "Ni", "Ni", "Ni", "Ni", "Ni", "Ni", "Ni", "Ni", "Ni", "Ni", "Ni", "Ni", "Ni", "Ni", "Ni", "Ni", "Ni", "Ni", "Ni", "Ni", "Ni", "Ni", "Ni", "Ni", "Ni", "Ni", "Ni", "Ni", "Ni", "Ni", "Ni", "Ni", "Ni", "Ni", "Ni", "Ni", "Ni", "Ni", "Ni", "Ni", "Ni", "Ni", "Ni", "Ni", "Ni", "Ni", "Ni", "Ni", "Ni", "Ni", "Ni", "Ni", "Ni", "Ni", "Ni", "Ni", "Ni", "Ni", "Ni", "Ni", "Ni", "Ni", "Ni", "Ni", "Ni", "Ni", "Ni", "Ni", "Ni", "Ni", "Ni", "Ni", "Ni", "Ni", "Ni", "Ni", "Ni", "Ni", "N"], "cell": [[7.378801, -2.4596, 0.0], [2.4596, 7.378801, 0.0], [0.0, 0.0, 17.910358]], "positions": [[7.47974, 2.468399, 14.541682], [2.365535, 2.483444, 14.541682], [2.492648, 4.88047, 14.495554], [4.922638, 2.475921, 14.390644], [7.352627, 0.071373, 14.495554], [8.639718, 3.716981, 16.190923], [3.699038, 3.700874, 16.200706], [6.146238, 1.250968, 16.200706], [1.205558, 1.234862, 16.190923], [8.612038, 1.246121, 16.258651], [7.382238, -2.443279, 0.034679], [7.369162, 0.004554, 0.032932], [7.373956, 2.488352, 0.032056], [2.471319, 2.46349, 0.032056], [2.476113, 4.947289, 0.032932], [1.216547, 1.234499, 1.781156], [8.612038, 1.246121, 1.716832], [8.628729, 3.717343, 1.781156], [3.704476, 3.688614, 1.780131], [6.140799, 1.263229, 1.780131], [2.402661, 2.472263, 3.449648], [2.467294, 4.874904, 3.450454], [7.382238, -2.443279, 3.667498], [7.377982, 0.076938, 3.450454], [7.442615, 2.47958, 3.449648], [2.686546, 5.720911, 12.385882], [7.15873, -0.769068, 12.385882], [6.711736, 2.793902, 12.409093], [8.612038, 1.246121, 12.618977], [3.133539, 2.157941, 12.409093], [6.954601, 0.989619, 10.686763], [1.478008, 1.977949, 10.685146], [8.367267, 2.973893, 10.685146], [2.890675, 3.962224, 10.686763], [7.382238, -2.443279, 10.62988], [8.612038, 1.246121, 8.941035], [3.188444, 2.221632, 8.956202], [2.709527, 5.66051, 8.937757], [7.135748, -0.708668, 8.937757], [6.656831, 2.730211, 8.956202], [2.936435, 3.942616, 7.19947], [4.922638, 2.475921, 7.267138], [6.908841, 1.009227, 7.19947], [1.477122, 2.003724, 7.198596], [8.368154, 2.948119, 7.198596], [7.099655, -0.764621, 5.530664], [6.597106, 2.761167, 5.52724], [8.612038, 1.246121, 5.314529], [3.248169, 2.190676, 5.52724], [2.745621, 5.716464, 5.530664], [2.518089, 0.045932, 14.495554], [7.327186, 4.905911, 14.495554], [4.915115, -0.081181, 14.541682], [7.382238, -2.443279, 14.278332], [4.93016, 5.033024, 14.541682], [3.697685, 1.252321, 16.200706], [6.163697, -1.241159, 16.190923], [3.681578, 6.193001, 16.190923], [6.147591, 3.699521, 16.200706], [3.692838, -1.213479, 16.258651], [4.922638, 2.475921, 0.028283], [4.910207, 4.92724, 0.032056], [2.45127, 0.029397, 0.032932], [7.394005, 4.922446, 0.032932], [4.935069, 0.024603, 0.032056], [6.13533, 3.694083, 1.780131], [3.692838, -1.213479, 1.716832], [3.709945, 1.257759, 1.780131], [6.16406, -1.23017, 1.781156], [3.681216, 6.182012, 1.781156], [7.321621, 4.931265, 3.450454], [4.926296, -0.044056, 3.449648], [4.922638, 2.475921, 3.664591], [4.918979, 4.995898, 3.449648], [2.523655, 0.020577, 3.450454], [5.240618, 0.686823, 12.409093], [4.604657, 4.26502, 12.409093], [1.677648, 0.239829, 12.385882], [3.692838, -1.213479, 12.618977], [8.167627, 4.712013, 12.385882], [4.424666, 5.920551, 10.685146], [6.40894, 4.507884, 10.686763], [3.436335, 0.443958, 10.686763], [5.42061, -0.968708, 10.685146], [4.922638, 2.475921, 10.646926], [3.692838, -1.213479, 8.941035], [8.107227, 4.689032, 8.937757], [5.176927, 0.741728, 8.956202], [4.668348, 4.210115, 8.956202], [1.738049, 0.262811, 8.937757], [5.394835, -0.969595, 7.198596], [7.382238, -2.443279, 7.255101], [4.45044, 5.921437, 7.198596], [6.389332, 4.462124, 7.19947], [3.455943, 0.489718, 7.19947], [4.637392, 4.15039, 5.52724], [1.682095, 0.298904, 5.530664], [3.692838, -1.213479, 5.314529], [8.16318, 4.652938, 5.530664], [5.207883, 0.801453, 5.52724], [4.922638, 2.475921, 12.572125]]}}, {"cell": "Σ5(100) twist boundary with one N", "site": "interstitial, 6 neighbours at 1.82–1.92 Å and the next at 3.03", "energy_from_the_grain_eV": -0.168, "dft_version": "0.2.0", "k_mesh": [4, 4, 2], "energy_eV": -584903.0560293928, "stress_GPa": [[0.3823, -0.0, -0.0], [-0.0, 0.3823, 0.0], [-0.0, 0.0, -1.0135]], "total_site_moment_bohr_magnetons": 78.63, "start_made_by": "relaxation in the learned potential PET-OMat", "start_angstrom": {"symbols": ["Ni", "Ni", "Ni", "Ni", "Ni", "Ni", "Ni", "Ni", "Ni", "Ni", "Ni", "Ni", "Ni", "Ni", "Ni", "Ni", "Ni", "Ni", "Ni", "Ni", "Ni", "Ni", "Ni", "Ni", "Ni", "Ni", "Ni", "Ni", "Ni", "Ni", "Ni", "Ni", "Ni", "Ni", "Ni", "Ni", "Ni", "Ni", "Ni", "Ni", "Ni", "Ni", "Ni", "Ni", "Ni", "Ni", "Ni", "Ni", "Ni", "Ni", "Ni", "Ni", "Ni", "Ni", "Ni", "Ni", "Ni", "Ni", "Ni", "Ni", "Ni", "Ni", "Ni", "Ni", "Ni", "Ni", "Ni", "Ni", "Ni", "Ni", "Ni", "Ni", "Ni", "Ni", "Ni", "Ni", "Ni", "Ni", "Ni", "Ni", "Ni", "Ni", "Ni", "Ni", "Ni", "Ni", "Ni", "Ni", "Ni", "Ni", "Ni", "Ni", "Ni", "Ni", "Ni", "Ni", "Ni", "Ni", "Ni", "Ni", "N"], "cell": [[7.378801, -2.4596, 0.0], [2.4596, 7.378801, 0.0], [0.0, 0.0, 17.910358]], "positions": [[7.443782, 2.48042, 14.474401], [2.401494, 2.471422, 14.474401], [2.467811, 4.879173, 14.479766], [4.922638, 2.475921, 14.258898], [7.377464, 0.072669, 14.479766], [8.62604, 3.716772, 16.15651], [3.707666, 3.685809, 16.142518], [6.13761, 1.266033, 16.142518], [1.219235, 1.235071, 16.15651], [8.612039, 1.246121, 16.203332], [7.382239, -2.443279, -0.015493], [7.372621, 0.050115, -0.024332], [7.362976, 2.491699, -0.009751], [2.4823, 2.460144, -0.009751], [2.472657, 4.901727, -0.024332], [1.290638, 1.290085, 1.762807], [8.612039, 1.246121, 1.708404], [8.554637, 3.661757, 1.762807], [3.693739, 3.664589, 1.769328], [6.151537, 1.287253, 1.769328], [2.418333, 2.460744, 3.47268], [2.463525, 4.814032, 3.494058], [7.382239, -2.443279, 3.725144], [7.381751, 0.137811, 3.494058], [7.426943, 2.491098, 3.47268], [2.747353, 5.71883, 12.39805], [7.097923, -0.766987, 12.39805], [6.599247, 2.760051, 12.395709], [8.612039, 1.246121, 12.613516], [3.24603, 2.191791, 12.395709], [6.910002, 1.006546, 10.726958], [1.472171, 2.002702, 10.726835], [8.373106, 2.949141, 10.726835], [2.935273, 3.945296, 10.726958], [7.382239, -2.443279, 10.66451], [8.612039, 1.246121, 8.977805], [3.185651, 2.224491, 8.978642], [2.713477, 5.658499, 8.977644], [7.131799, -0.706657, 8.977644], [6.659624, 2.727351, 8.978642], [2.935464, 3.943728, 7.230212], [4.922638, 2.475921, 7.292164], [6.909812, 1.008115, 7.230212], [1.473777, 2.001165, 7.228557], [8.371499, 2.950677, 7.228557], [7.10333, -0.762382, 5.558245], [6.598115, 2.762367, 5.557924], [8.612039, 1.246121, 5.350239], [3.247162, 2.189475, 5.557924], [2.741946, 5.714224, 5.558245], [2.519386, 0.021094, 14.479766], [7.32589, 4.930748, 14.479766], [4.927138, -0.045223, 14.474401], [7.382239, -2.443279, 14.267563], [4.918139, 4.997065, 14.474401], [3.712751, 1.260949, 16.142518], [6.163487, -1.227482, 16.15651], [3.681789, 6.179324, 16.15651], [6.132526, 3.690893, 16.142518], [3.692838, -1.213479, 16.203332], [4.922638, 2.475921, -0.00361], [4.906861, 4.916259, -0.009751], [2.496831, 0.02594, -0.024332], [7.348445, 4.925903, -0.024332], [4.938414, 0.035583, -0.009751], [6.111306, 3.70482, 1.769328], [3.692838, -1.213479, 1.708404], [3.733971, 1.247022, 1.769328], [6.108473, -1.156079, 1.762807], [3.736803, 6.107921, 1.762807], [7.260749, 4.935035, 3.494058], [4.937816, -0.028384, 3.47268], [4.922638, 2.475921, 3.683379], [4.907461, 4.980226, 3.47268], [2.584528, 0.016808, 3.494058], [5.206768, 0.799314, 12.395709], [4.638508, 4.152529, 12.395709], [1.679729, 0.300638, 12.39805], [3.692838, -1.213479, 12.613516], [8.165546, 4.651205, 12.39805], [4.44942, 5.926389, 10.726835], [6.392013, 4.463285, 10.726958], [3.453262, 0.488557, 10.726958], [5.395857, -0.974546, 10.726835], [4.922638, 2.475921, 10.66374], [3.692838, -1.213479, 8.977805], [8.105217, 4.685083, 8.977644], [5.174068, 0.738935, 8.978642], [4.671208, 4.212907, 8.978642], [1.74006, 0.266759, 8.977644], [5.397394, -0.97294, 7.228557], [7.382239, -2.443279, 7.290021], [4.447883, 5.924783, 7.228557], [6.390444, 4.463095, 7.230212], [3.454831, 0.488748, 7.230212], [4.636192, 4.151397, 5.557924], [1.684334, 0.29523, 5.558245], [3.692838, -1.213479, 5.350239], [8.160941, 4.656612, 5.558245], [5.209084, 0.800445, 5.557924], [2.463038, 7.395122, 1.879695]]}, "relaxed_by_dft_angstrom": {"symbols": ["Ni", "Ni", "Ni", "Ni", "Ni", "Ni", "Ni", "Ni", "Ni", "Ni", "Ni", "Ni", "Ni", "Ni", "Ni", "Ni", "Ni", "Ni", "Ni", "Ni", "Ni", "Ni", "Ni", "Ni", "Ni", "Ni", "Ni", "Ni", "Ni", "Ni", "Ni", "Ni", "Ni", "Ni", "Ni", "Ni", "Ni", "Ni", "Ni", "Ni", "Ni", "Ni", "Ni", "Ni", "Ni", "Ni", "Ni", "Ni", "Ni", "Ni", "Ni", "Ni", "Ni", "Ni", "Ni", "Ni", "Ni", "Ni", "Ni", "Ni", "Ni", "Ni", "Ni", "Ni", "Ni", "Ni", "Ni", "Ni", "Ni", "Ni", "Ni", "Ni", "Ni", "Ni", "Ni", "Ni", "Ni", "Ni", "Ni", "Ni", "Ni", "Ni", "Ni", "Ni", "Ni", "Ni", "Ni", "Ni", "Ni", "Ni", "Ni", "Ni", "Ni", "Ni", "Ni", "Ni", "Ni", "Ni", "Ni", "Ni", "N"], "cell": [[7.378801, -2.4596, 0.0], [2.4596, 7.378801, 0.0], [0.0, 0.0, 17.910358]], "positions": [[7.444018, 2.481551, 14.476642], [2.401258, 2.470292, 14.476642], [2.467356, 4.87902, 14.478483], [4.922638, 2.475921, 14.256846], [7.37792, 0.072822, 14.478483], [8.624776, 3.717044, 16.154402], [3.708092, 3.684715, 16.142168], [6.137184, 1.267128, 16.142168], [1.2205, 1.234798, 16.154402], [8.612039, 1.246121, 16.203684], [7.382239, -2.443279, -0.02101], [7.373736, 0.050991, -0.027891], [7.360244, 2.489997, -0.011998], [2.485032, 2.461846, -0.011998], [2.47154, 4.900851, -0.027891], [1.295311, 1.286438, 1.75593], [8.612039, 1.246121, 1.708383], [8.549965, 3.665404, 1.75593], [3.691532, 3.660698, 1.769025], [6.153744, 1.291144, 1.769025], [2.418957, 2.462912, 3.471532], [2.4627, 4.818035, 3.495261], [7.382239, -2.443279, 3.739962], [7.382576, 0.133807, 3.495261], [7.426319, 2.48893, 3.471532], [2.749092, 5.719387, 12.397987], [7.096184, -0.767545, 12.397987], [6.59973, 2.759278, 12.396935], [8.612039, 1.246121, 12.614086], [3.245546, 2.192565, 12.396935], [6.909769, 1.006097, 10.727864], [1.472225, 2.00337, 10.726981], [8.373051, 2.948472, 10.726981], [2.935507, 3.945745, 10.727864], [7.382239, -2.443279, 10.663806], [8.612039, 1.246121, 8.979039], [3.185602, 2.225487, 8.978548], [2.714048, 5.658191, 8.978285], [7.131228, -0.706349, 8.978285], [6.659674, 2.726356, 8.978548], [2.937219, 3.94577, 7.230035], [4.922638, 2.475921, 7.292566], [6.908058, 1.006072, 7.230035], [1.474416, 2.003892, 7.228864], [8.370861, 2.94795, 7.228864], [7.100428, -0.75927, 5.564093], [6.597892, 2.761383, 5.556576], [8.612039, 1.246121, 5.346625], [3.247384, 2.190459, 5.556576], [2.744848, 5.711113, 5.564093], [2.519539, 0.020639, 14.478483], [7.325737, 4.931203, 14.478483], [4.928268, -0.045459, 14.476642], [7.382239, -2.443279, 14.270133], [4.917009, 4.997301, 14.476642], [3.713845, 1.261375, 16.142168], [6.163761, -1.226217, 16.154402], [3.681515, 6.17806, 16.154402], [6.131431, 3.690467, 16.142168], [3.692838, -1.213479, 16.203684], [4.922638, 2.475921, -0.004372], [4.908563, 4.913527, -0.011998], [2.497708, 0.024823, -0.027891], [7.347568, 4.927019, -0.027891], [4.936713, 0.038315, -0.011998], [6.107415, 3.707027, 1.769025], [3.692838, -1.213479, 1.708383], [3.737861, 1.244815, 1.769025], [6.112121, -1.151406, 1.75593], [3.733155, 6.103248, 1.75593], [7.264752, 4.935859, 3.495261], [4.935647, -0.02776, 3.471532], [4.922638, 2.475921, 3.684423], [4.909629, 4.979602, 3.471532], [2.580524, 0.015984, 3.495261], [5.205995, 0.798829, 12.396935], [4.639282, 4.153013, 12.396935], [1.679172, 0.302376, 12.397987], [3.692838, -1.213479, 12.614086], [8.166104, 4.649467, 12.397987], [4.450087, 5.926334, 10.726981], [6.392462, 4.463052, 10.727864], [3.452814, 0.48879, 10.727864], [5.395189, -0.974492, 10.726981], [4.922638, 2.475921, 10.664142], [3.692838, -1.213479, 8.979039], [8.104908, 4.684512, 8.978285], [5.173073, 0.738885, 8.978548], [4.672204, 4.212957, 8.978548], [1.740368, 0.267331, 8.978285], [5.394667, -0.972301, 7.228864], [7.382239, -2.443279, 7.289565], [4.450609, 5.924144, 7.228864], [6.392487, 4.461341, 7.230035], [3.452789, 0.490502, 7.230035], [4.637176, 4.151175, 5.556576], [1.687447, 0.298131, 5.564093], [3.692838, -1.213479, 5.346625], [8.157829, 4.653711, 5.564093], [5.2081, 0.800667, 5.556576], [2.463038, 7.395122, 1.90106]]}}], "run_times": ["r²SCAN equation of state in the DFT code (1 atoms): 30 s on 16 vCPUs (AMD EPYC).", "vibrations with the learned potential PET-OMat (108 atoms): 71 s on 16 vCPUs (AMD EPYC).", "search for sites, and vibrations, with the learned potential PET-OMat, 4 runs (88 to 108 atoms): 99 to 325 s each on 16 vCPUs (AMD EPYC).", "r²SCAN relaxation, 5 runs (100 to 109 atoms): 260 to 893 s each on 16 vCPUs (AMD EPYC, Intel Xeon).", "search for the boundary's structure with the learned potential PET-OMat, 3 runs (88 to 100 atoms): 43 to 80 s each on 16 vCPUs (AMD EPYC, Intel Xeon).", "r²SCAN relaxation, 10 runs (88 to 101 atoms): 182 to 2,991 s each on 60 vCPUs (AMD EPYC)."]}